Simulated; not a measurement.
{"series": "Added H atoms in amorphous In–Ga–Zn oxides in which Zn is 1/6 of the cations", "what_changes": "how much of the rest is Ga, in place of In, and the rate of cooling where the members' names differ in it", "about": "These values are gathered from the members' own records, and the series may have further members that aren't given here. A pair of members is compared in the methods that have both. The methods disagree on it if two put it in opposite orders, each by more than any stated margin, and it's otherwise too close to tell if one is within that margin. Signs are counted likewise. A percentage is null where the mean size is within the margin. Agreement between methods doesn't show that they're right.", "quantities": [{"quantity": "the share of sites that aren't at charge +1 with the Fermi level at the conduction edge, before any hop, in %", "methods_and_checks": ["Plane-wave PAW DFT, in periodic amorphous cells of about 72 metal atoms that a learned potential quenched and r²SCAN relaxed. r²SCAN found the structures, and the hybrids are single points there. DD-PBE0 has 1/ε∞ of exact exchange, and HISS is a double range-separated hybrid. \"HSE06, relaxed\" is no single point, but has each structure converged again in HSE06. At each charge DFT relaxed starting structures about the site, and for a full shell that stayed there a learned potential proposed more. The lowest form at the site was taken, which needn't be the lowest in the cell. Where hops were searched, it then settled, step by step, into any lower minimum that it reaches with its electrons kept, either over less than 0.2 eV or, if that minimum is no hop away, by a way no higher than its lowest hop. Values are for the settled form unless they say otherwise. H was searched throughout one sphere, of radius 3.5 Å about an O, so its forms lie at different places. At +1 it's a hydroxyl. At −1 it was searched as H⁻ on metal, and separately as a hydroxyl beside two electrons that metals trap within 4.2 Å of the H, and a level takes the lower of those in each method unless it says otherwise. That second search mostly began by drawing two metals together as the O between them made way. It had no learned potential, hops or settling, so how fast its form arises is unknown, and charge 0 wasn't started from it. A formation energy has the Fermi level at the conduction edge, counts O from ½O₂ and H from ½H₂ at rest, and has Kumagai and Oba's correction for a charge's images. A level (q/q′) is the Fermi level at which those charges tie. Levels are counted from the same method's conduction edge in the perfect cell, with its atoms at rest, so a negative one is in the gap and a positive one in the band. A site that traps nothing in r²SCAN counts as a donor in the hybrids too, in which no search was made. From each method's conduction edge, 29 levels lay on average 0.57 eV higher in r²SCAN than in the RPA with G₀W₀'s edge, and 0.40 higher in HSE06 (19 and 14% of G₀W₀'s gap). DD-PBE0's and HISS's differed from the RPA's by 2 and 5% of it (root mean squares), though their gaps are 17% wider. In a larger sample r²SCAN's offset from the RPA was about 60% greater in Ga₂O₃ than in In-rich films, and HSE06's 35% (from seven and eight levels), so both probably understate a fall in levels with Ga. Shallow forms may ionise in a larger cell, and are commonest in films with little Ga. We found no measured thermodynamic level or formation energy of this defect in an amorphous film, so those and their trends with composition are unchecked. r²SCAN and HSE06 make H a shallow donor in crystalline ZnO, In₂O₃ and β-Ga₂O₃, as H or muonium is observed to be, while DD-PBE0 and HISS put its (+1/−1) level 0.3 eV under β-Ga₂O₃'s conduction edge. In dense amorphous InGaZnO₄ each method makes the lowest H⁺ stabler than the lowest H⁻ up to the conduction edge, in all eight cells, and in HSE06 no neutral atom was stable at any of 58 sites, as measured carriers and muons imply. A hydroxyl beside two trapped electrons, which was searched after that check, is stabler than the cell's lowest H⁺ at the edge in one of them in DD-PBE0 and HISS, and in none in r²SCAN or HSE06. With no bar set, H⁻'s filled level there (at the 50 or so sites where it stood out from the valence band) was on average 27% shallower in HSE06 than a measured state that grows with H but may be OH's, and 3 to 6% deeper in HISS and DD-PBE0. Five of hydrogen's harmonic wavenumbers in crystalline ZnO and In₂O₃ were 5.3% from measured ones in r²SCAN (root mean square, with the stretches' anharmonicity taken out), which just misses our bar of 5%. HSE06's gap of amorphous InGaZnO₄ is 21% under measured ones, and DD-PBE0's and HISS's are 8 to 9% over."], "members": [{"member": "In:Ga:Zn = 5:0:1, cooled at 30 K/ps", "note": "Of 28 sites.", "r²SCAN": 0.0, "HSE06": 0.0, "DD-PBE0": 0.0, "HISS": 0.0}, {"member": "In:Ga:Zn = 4:1:1, cooled at 10 K/ps", "note": "Of 28 sites.", "r²SCAN": 0.0, "HSE06": 0.0, "DD-PBE0": 0.0, "HISS": 0.0}, {"member": "In:Ga:Zn = 3:2:1, cooled at 10 K/ps", "note": "Of 32 sites.", "r²SCAN": 0.0, "HSE06": 0.0, "DD-PBE0": 6.0, "HISS": 3.0}, {"member": "In:Ga:Zn = 2:3:1, cooled at 10 K/ps", "note": "Of 32 sites.", "r²SCAN": 0.0, "HSE06": 0.0}, {"member": "In:Ga:Zn = 1:4:1, cooled at 10 K/ps", "note": "Of 32 sites.", "r²SCAN": 3.0, "HSE06": 6.0, "DD-PBE0": 75.0, "HISS": 44.0}, {"member": "In:Ga:Zn = 0:5:1, cooled at 10 K/ps", "note": "Of 32 sites.", "r²SCAN": 0.0, "HSE06": 9.0, "DD-PBE0": 100.0, "HISS": 78.0}]}, {"quantity": "the mean over sites of the level (+1/−1) from the conduction edge, in eV", "methods_and_checks": ["Plane-wave PAW DFT, in periodic amorphous cells of about 72 metal atoms that a learned potential quenched and r²SCAN relaxed. r²SCAN found the structures, and the hybrids are single points there. DD-PBE0 has 1/ε∞ of exact exchange, and HISS is a double range-separated hybrid. \"HSE06, relaxed\" is no single point, but has each structure converged again in HSE06. At each charge DFT relaxed starting structures about the site, and for a full shell that stayed there a learned potential proposed more. The lowest form at the site was taken, which needn't be the lowest in the cell. Where hops were searched, it then settled, step by step, into any lower minimum that it reaches with its electrons kept, either over less than 0.2 eV or, if that minimum is no hop away, by a way no higher than its lowest hop. Values are for the settled form unless they say otherwise. H was searched throughout one sphere, of radius 3.5 Å about an O, so its forms lie at different places. At +1 it's a hydroxyl. At −1 it was searched as H⁻ on metal, and separately as a hydroxyl beside two electrons that metals trap within 4.2 Å of the H, and a level takes the lower of those in each method unless it says otherwise. That second search mostly began by drawing two metals together as the O between them made way. It had no learned potential, hops or settling, so how fast its form arises is unknown, and charge 0 wasn't started from it. A formation energy has the Fermi level at the conduction edge, counts O from ½O₂ and H from ½H₂ at rest, and has Kumagai and Oba's correction for a charge's images. A level (q/q′) is the Fermi level at which those charges tie. Levels are counted from the same method's conduction edge in the perfect cell, with its atoms at rest, so a negative one is in the gap and a positive one in the band. A site that has no such form, as one that traps nothing, has no value. Two sites of a cell that give the same values, as where they lead to one form, count once. The methods share their sites, so they can agree on a difference that is only the sites' scatter, and the margin is only about one standard error of a difference. From each method's conduction edge, 29 levels lay on average 0.57 eV higher in r²SCAN than in the RPA with G₀W₀'s edge, and 0.40 higher in HSE06 (19 and 14% of G₀W₀'s gap). DD-PBE0's and HISS's differed from the RPA's by 2 and 5% of it (root mean squares), though their gaps are 17% wider. In a larger sample r²SCAN's offset from the RPA was about 60% greater in Ga₂O₃ than in In-rich films, and HSE06's 35% (from seven and eight levels), so both probably understate a fall in levels with Ga. Shallow forms may ionise in a larger cell, and are commonest in films with little Ga. We found no measured thermodynamic level or formation energy of this defect in an amorphous film, so those and their trends with composition are unchecked. r²SCAN and HSE06 make H a shallow donor in crystalline ZnO, In₂O₃ and β-Ga₂O₃, as H or muonium is observed to be, while DD-PBE0 and HISS put its (+1/−1) level 0.3 eV under β-Ga₂O₃'s conduction edge. In dense amorphous InGaZnO₄ each method makes the lowest H⁺ stabler than the lowest H⁻ up to the conduction edge, in all eight cells, and in HSE06 no neutral atom was stable at any of 58 sites, as measured carriers and muons imply. A hydroxyl beside two trapped electrons, which was searched after that check, is stabler than the cell's lowest H⁺ at the edge in one of them in DD-PBE0 and HISS, and in none in r²SCAN or HSE06. With no bar set, H⁻'s filled level there (at the 50 or so sites where it stood out from the valence band) was on average 27% shallower in HSE06 than a measured state that grows with H but may be OH's, and 3 to 6% deeper in HISS and DD-PBE0. Five of hydrogen's harmonic wavenumbers in crystalline ZnO and In₂O₃ were 5.3% from measured ones in r²SCAN (root mean square, with the stretches' anharmonicity taken out), which just misses our bar of 5%. HSE06's gap of amorphous InGaZnO₄ is 21% under measured ones, and DD-PBE0's and HISS's are 8 to 9% over."], "members": [{"member": "In:Ga:Zn = 5:0:1, cooled at 30 K/ps", "note": "Over 25 of 28 sites, with a standard error of about 0.04. At 20 of those 25 sites it rests on a form that is shallow in r²SCAN, with a filled level over the conduction edge or within 0.3 eV of it, and half or more of such forms ionised in a larger cell.", "r²SCAN": 1.29, "HSE06": 1.16, "DD-PBE0": 0.88, "HISS": 0.87, "HSE06, relaxed": 1.1}, {"member": "In:Ga:Zn = 4:1:1, cooled at 10 K/ps", "note": "Over 25 of 28 sites, with a standard error of about 0.04. At 12 of those 25 sites it rests on a form that is shallow in r²SCAN, with a filled level over the conduction edge or within 0.3 eV of it, and half or more of such forms ionised in a larger cell.", "r²SCAN": 1.07, "HSE06": 0.91, "DD-PBE0": 0.59, "HISS": 0.6, "HSE06, relaxed": 0.87}, {"member": "In:Ga:Zn = 3:2:1, cooled at 10 K/ps", "note": "Over 31 of 32 sites, with a standard error of about 0.04. At 15 of those 31 sites it rests on a form that is shallow in r²SCAN, with a filled level over the conduction edge or within 0.3 eV of it, and half or more of such forms ionised in a larger cell.", "r²SCAN": 0.88, "HSE06": 0.7, "DD-PBE0": 0.35, "HISS": 0.4, "HSE06, relaxed": 0.65}, {"member": "In:Ga:Zn = 2:3:1, cooled at 10 K/ps", "note": "Over 30 of 32 sites, with a standard error of about 0.05. At 7 of those 30 sites it rests on a form that is shallow in r²SCAN, with a filled level over the conduction edge or within 0.3 eV of it, and half or more of such forms ionised in a larger cell.", "r²SCAN": 0.82, "HSE06": 0.61, "DD-PBE0": 0.2, "HISS": 0.28, "HSE06, relaxed": 0.57}, {"member": "In:Ga:Zn = 1:4:1, cooled at 10 K/ps", "note": "Over 31 of 32 sites, with a standard error of about 0.04. At 4 of those 31 sites it rests on a form that is shallow in r²SCAN, with a filled level over the conduction edge or within 0.3 eV of it, and half or more of such forms ionised in a larger cell.", "r²SCAN": 0.56, "HSE06": 0.34, "DD-PBE0": -0.12, "HISS": 0.02, "HSE06, relaxed": 0.31}, {"member": "In:Ga:Zn = 0:5:1, cooled at 10 K/ps", "note": "Over 32 of 32 sites, with a standard error of about 0.03. At 1 of those 32 sites it rests on a form that is shallow in r²SCAN, with a filled level over the conduction edge or within 0.3 eV of it, and half or more of such forms ionised in a larger cell.", "r²SCAN": 0.43, "HSE06": 0.2, "DD-PBE0": -0.32, "HISS": -0.14, "HSE06, relaxed": 0.18}], "agreement": {"margin": 0.07, "all methods": {"on_each_member's_sign": {"agree": 4, "disagree": 2}, "on_each_pair's_order": {"agree": 14, "disagree": 0, "too_close_to_tell": 1}}, "HSE06 against r²SCAN": {"on_each_member's_sign": {"agree": 6, "disagree": 0}, "on_each_pair's_order": {"agree": 14, "disagree": 0, "too_close_to_tell": 1}, "mean_difference": -0.188, "mean_absolute_difference_as_percent_of_the_mean_size": 22.4, "mean_absolute_difference_in_changes_between_members_as_percent_of_their_mean_size": 12.1}, "DD-PBE0 against r²SCAN": {"on_each_member's_sign": {"agree": 4, "disagree": 2}, "on_each_pair's_order": {"agree": 14, "disagree": 0, "too_close_to_tell": 1}, "mean_difference": -0.578, "mean_absolute_difference_as_percent_of_the_mean_size": 68.7, "mean_absolute_difference_in_changes_between_members_as_percent_of_their_mean_size": 40.6}, "HISS against r²SCAN": {"on_each_member's_sign": {"agree": 4, "disagree": 1, "too_close_to_tell": 1}, "on_each_pair's_order": {"agree": 14, "disagree": 0, "too_close_to_tell": 1}, "mean_difference": -0.503, "mean_absolute_difference_as_percent_of_the_mean_size": 59.8, "mean_absolute_difference_in_changes_between_members_as_percent_of_their_mean_size": 17.3}, "HSE06, relaxed against r²SCAN": {"on_each_member's_sign": {"agree": 6, "disagree": 0}, "on_each_pair's_order": {"agree": 14, "disagree": 0, "too_close_to_tell": 1}, "mean_difference": -0.228, "mean_absolute_difference_as_percent_of_the_mean_size": 27.1, "mean_absolute_difference_in_changes_between_members_as_percent_of_their_mean_size": 8.0}}}, {"quantity": "the mean over sites of the level (+1/−1) from the conduction edge once each charge has made the most downhill of its lowest few hops, if any, in eV", "methods_and_checks": ["Plane-wave PAW DFT, in periodic amorphous cells of about 72 metal atoms that a learned potential quenched and r²SCAN relaxed. r²SCAN found the structures, and the hybrids are single points there. DD-PBE0 has 1/ε∞ of exact exchange, and HISS is a double range-separated hybrid. \"HSE06, relaxed\" is no single point, but has each structure converged again in HSE06. At each charge DFT relaxed starting structures about the site, and for a full shell that stayed there a learned potential proposed more. The lowest form at the site was taken, which needn't be the lowest in the cell. Where hops were searched, it then settled, step by step, into any lower minimum that it reaches with its electrons kept, either over less than 0.2 eV or, if that minimum is no hop away, by a way no higher than its lowest hop. Values are for the settled form unless they say otherwise. H was searched throughout one sphere, of radius 3.5 Å about an O, so its forms lie at different places. At +1 it's a hydroxyl. At −1 it was searched as H⁻ on metal, and separately as a hydroxyl beside two electrons that metals trap within 4.2 Å of the H, and a level takes the lower of those in each method unless it says otherwise. That second search mostly began by drawing two metals together as the O between them made way. It had no learned potential, hops or settling, so how fast its form arises is unknown, and charge 0 wasn't started from it. A formation energy has the Fermi level at the conduction edge, counts O from ½O₂ and H from ½H₂ at rest, and has Kumagai and Oba's correction for a charge's images. A level (q/q′) is the Fermi level at which those charges tie. Levels are counted from the same method's conduction edge in the perfect cell, with its atoms at rest, so a negative one is in the gap and a positive one in the band. A site that has no such form, as one that traps nothing, has no value. Two sites of a cell that give the same values, as where they lead to one form, count once. The methods share their sites, so they can agree on a difference that is only the sites' scatter, and the margin is only about one standard error of a difference. From each method's conduction edge, 29 levels lay on average 0.57 eV higher in r²SCAN than in the RPA with G₀W₀'s edge, and 0.40 higher in HSE06 (19 and 14% of G₀W₀'s gap). DD-PBE0's and HISS's differed from the RPA's by 2 and 5% of it (root mean squares), though their gaps are 17% wider. In a larger sample r²SCAN's offset from the RPA was about 60% greater in Ga₂O₃ than in In-rich films, and HSE06's 35% (from seven and eight levels), so both probably understate a fall in levels with Ga. Shallow forms may ionise in a larger cell, and are commonest in films with little Ga. We found no measured thermodynamic level or formation energy of this defect in an amorphous film, so those and their trends with composition are unchecked. r²SCAN and HSE06 make H a shallow donor in crystalline ZnO, In₂O₃ and β-Ga₂O₃, as H or muonium is observed to be, while DD-PBE0 and HISS put its (+1/−1) level 0.3 eV under β-Ga₂O₃'s conduction edge. In dense amorphous InGaZnO₄ each method makes the lowest H⁺ stabler than the lowest H⁻ up to the conduction edge, in all eight cells, and in HSE06 no neutral atom was stable at any of 58 sites, as measured carriers and muons imply. A hydroxyl beside two trapped electrons, which was searched after that check, is stabler than the cell's lowest H⁺ at the edge in one of them in DD-PBE0 and HISS, and in none in r²SCAN or HSE06. With no bar set, H⁻'s filled level there (at the 50 or so sites where it stood out from the valence band) was on average 27% shallower in HSE06 than a measured state that grows with H but may be OH's, and 3 to 6% deeper in HISS and DD-PBE0. Five of hydrogen's harmonic wavenumbers in crystalline ZnO and In₂O₃ were 5.3% from measured ones in r²SCAN (root mean square, with the stretches' anharmonicity taken out), which just misses our bar of 5%. HSE06's gap of amorphous InGaZnO₄ is 21% under measured ones, and DD-PBE0's and HISS's are 8 to 9% over."], "members": [{"member": "In:Ga:Zn = 5:0:1, cooled at 30 K/ps", "note": "Over 25 of 28 sites, with a standard error of about 0.04. At 20 of those 25 sites it rests on a form that is shallow in r²SCAN, with a filled level over the conduction edge or within 0.3 eV of it, and half or more of such forms ionised in a larger cell.", "r²SCAN": 1.31, "HSE06": 1.18, "DD-PBE0": 0.9, "HISS": 0.89, "HSE06, relaxed": 1.12}, {"member": "In:Ga:Zn = 4:1:1, cooled at 10 K/ps", "note": "Over 26 of 28 sites, with a standard error of about 0.04. At 12 of those 26 sites it rests on a form that is shallow in r²SCAN, with a filled level over the conduction edge or within 0.3 eV of it, and half or more of such forms ionised in a larger cell.", "r²SCAN": 1.08, "HSE06": 0.92, "DD-PBE0": 0.59, "HISS": 0.6, "HSE06, relaxed": 0.87}, {"member": "In:Ga:Zn = 3:2:1, cooled at 10 K/ps", "note": "Over 31 of 32 sites, with a standard error of about 0.03. At 15 of those 31 sites it rests on a form that is shallow in r²SCAN, with a filled level over the conduction edge or within 0.3 eV of it, and half or more of such forms ionised in a larger cell.", "r²SCAN": 0.89, "HSE06": 0.72, "DD-PBE0": 0.36, "HISS": 0.42, "HSE06, relaxed": 0.67}, {"member": "In:Ga:Zn = 2:3:1, cooled at 10 K/ps", "note": "Over 30 of 32 sites, with a standard error of about 0.05. At 7 of those 30 sites it rests on a form that is shallow in r²SCAN, with a filled level over the conduction edge or within 0.3 eV of it, and half or more of such forms ionised in a larger cell.", "r²SCAN": 0.81, "HSE06": 0.61, "DD-PBE0": 0.2, "HISS": 0.28, "HSE06, relaxed": 0.57}, {"member": "In:Ga:Zn = 1:4:1, cooled at 10 K/ps", "note": "Over 32 of 32 sites, with a standard error of about 0.03. At 4 of those 32 sites it rests on a form that is shallow in r²SCAN, with a filled level over the conduction edge or within 0.3 eV of it, and half or more of such forms ionised in a larger cell.", "r²SCAN": 0.56, "HSE06": 0.35, "DD-PBE0": -0.12, "HISS": 0.03, "HSE06, relaxed": 0.32}, {"member": "In:Ga:Zn = 0:5:1, cooled at 10 K/ps", "note": "Over 32 of 32 sites, with a standard error of about 0.03. At 1 of those 32 sites it rests on a form that is shallow in r²SCAN, with a filled level over the conduction edge or within 0.3 eV of it, and half or more of such forms ionised in a larger cell.", "r²SCAN": 0.42, "HSE06": 0.2, "DD-PBE0": -0.33, "HISS": -0.15, "HSE06, relaxed": 0.17}], "agreement": {"margin": 0.07, "all methods": {"on_each_member's_sign": {"agree": 4, "disagree": 2}, "on_each_pair's_order": {"agree": 15, "disagree": 0}}, "HSE06 against r²SCAN": {"on_each_member's_sign": {"agree": 6, "disagree": 0}, "on_each_pair's_order": {"agree": 15, "disagree": 0}, "mean_difference": -0.182, "mean_absolute_difference_as_percent_of_the_mean_size": 21.5, "mean_absolute_difference_in_changes_between_members_as_percent_of_their_mean_size": 10.3}, "DD-PBE0 against r²SCAN": {"on_each_member's_sign": {"agree": 4, "disagree": 2}, "on_each_pair's_order": {"agree": 15, "disagree": 0}, "mean_difference": -0.578, "mean_absolute_difference_as_percent_of_the_mean_size": 68.4, "mean_absolute_difference_in_changes_between_members_as_percent_of_their_mean_size": 38.6}, "HISS against r²SCAN": {"on_each_member's_sign": {"agree": 4, "disagree": 1, "too_close_to_tell": 1}, "on_each_pair's_order": {"agree": 15, "disagree": 0}, "mean_difference": -0.5, "mean_absolute_difference_as_percent_of_the_mean_size": 59.2, "mean_absolute_difference_in_changes_between_members_as_percent_of_their_mean_size": 16.1}, "HSE06, relaxed against r²SCAN": {"on_each_member's_sign": {"agree": 6, "disagree": 0}, "on_each_pair's_order": {"agree": 15, "disagree": 0}, "mean_difference": -0.225, "mean_absolute_difference_as_percent_of_the_mean_size": 26.6, "mean_absolute_difference_in_changes_between_members_as_percent_of_their_mean_size": 6.7}}}, {"quantity": "the mean over sites of the formation energy at charge +1, in eV", "methods_and_checks": ["Plane-wave PAW DFT, in periodic amorphous cells of about 72 metal atoms that a learned potential quenched and r²SCAN relaxed. r²SCAN found the structures, and the hybrids are single points there. DD-PBE0 has 1/ε∞ of exact exchange, and HISS is a double range-separated hybrid. \"HSE06, relaxed\" is no single point, but has each structure converged again in HSE06. At each charge DFT relaxed starting structures about the site, and for a full shell that stayed there a learned potential proposed more. The lowest form at the site was taken, which needn't be the lowest in the cell. Where hops were searched, it then settled, step by step, into any lower minimum that it reaches with its electrons kept, either over less than 0.2 eV or, if that minimum is no hop away, by a way no higher than its lowest hop. Values are for the settled form unless they say otherwise. H was searched throughout one sphere, of radius 3.5 Å about an O, so its forms lie at different places. At +1 it's a hydroxyl. At −1 it was searched as H⁻ on metal, and separately as a hydroxyl beside two electrons that metals trap within 4.2 Å of the H, and a level takes the lower of those in each method unless it says otherwise. That second search mostly began by drawing two metals together as the O between them made way. It had no learned potential, hops or settling, so how fast its form arises is unknown, and charge 0 wasn't started from it. A formation energy has the Fermi level at the conduction edge, counts O from ½O₂ and H from ½H₂ at rest, and has Kumagai and Oba's correction for a charge's images. A level (q/q′) is the Fermi level at which those charges tie. Levels are counted from the same method's conduction edge in the perfect cell, with its atoms at rest, so a negative one is in the gap and a positive one in the band. A site that has no such form, as one that traps nothing, has no value. Two sites of a cell that give the same values, as where they lead to one form, count once. The methods share their sites, so they can agree on a difference that is only the sites' scatter, and the margin is only about one standard error of a difference. From each method's conduction edge, 29 levels lay on average 0.57 eV higher in r²SCAN than in the RPA with G₀W₀'s edge, and 0.40 higher in HSE06 (19 and 14% of G₀W₀'s gap). DD-PBE0's and HISS's differed from the RPA's by 2 and 5% of it (root mean squares), though their gaps are 17% wider. In a larger sample r²SCAN's offset from the RPA was about 60% greater in Ga₂O₃ than in In-rich films, and HSE06's 35% (from seven and eight levels), so both probably understate a fall in levels with Ga. Shallow forms may ionise in a larger cell, and are commonest in films with little Ga. We found no measured thermodynamic level or formation energy of this defect in an amorphous film, so those and their trends with composition are unchecked. r²SCAN and HSE06 make H a shallow donor in crystalline ZnO, In₂O₃ and β-Ga₂O₃, as H or muonium is observed to be, while DD-PBE0 and HISS put its (+1/−1) level 0.3 eV under β-Ga₂O₃'s conduction edge. In dense amorphous InGaZnO₄ each method makes the lowest H⁺ stabler than the lowest H⁻ up to the conduction edge, in all eight cells, and in HSE06 no neutral atom was stable at any of 58 sites, as measured carriers and muons imply. A hydroxyl beside two trapped electrons, which was searched after that check, is stabler than the cell's lowest H⁺ at the edge in one of them in DD-PBE0 and HISS, and in none in r²SCAN or HSE06. With no bar set, H⁻'s filled level there (at the 50 or so sites where it stood out from the valence band) was on average 27% shallower in HSE06 than a measured state that grows with H but may be OH's, and 3 to 6% deeper in HISS and DD-PBE0. Five of hydrogen's harmonic wavenumbers in crystalline ZnO and In₂O₃ were 5.3% from measured ones in r²SCAN (root mean square, with the stretches' anharmonicity taken out), which just misses our bar of 5%. HSE06's gap of amorphous InGaZnO₄ is 21% under measured ones, and DD-PBE0's and HISS's are 8 to 9% over."], "members": [{"member": "In:Ga:Zn = 5:0:1, cooled at 30 K/ps", "note": "Over 28 of 28 sites, with a standard error of about 0.04.", "r²SCAN": -1.44, "HSE06": -1.33, "DD-PBE0": -1.05, "HISS": -1.0, "HSE06, relaxed": -1.28}, {"member": "In:Ga:Zn = 4:1:1, cooled at 10 K/ps", "note": "Over 25 of 28 sites, with a standard error of about 0.05.", "r²SCAN": -1.17, "HSE06": -1.01, "DD-PBE0": -0.69, "HISS": -0.65, "HSE06, relaxed": -0.96}, {"member": "In:Ga:Zn = 3:2:1, cooled at 10 K/ps", "note": "Over 32 of 32 sites, with a standard error of about 0.04.", "r²SCAN": -0.96, "HSE06": -0.82, "DD-PBE0": -0.46, "HISS": -0.49, "HSE06, relaxed": -0.77}, {"member": "In:Ga:Zn = 2:3:1, cooled at 10 K/ps", "note": "Over 31 of 32 sites, with a standard error of about 0.05.", "r²SCAN": -0.87, "HSE06": -0.69, "DD-PBE0": -0.28, "HISS": -0.36, "HSE06, relaxed": -0.65}, {"member": "In:Ga:Zn = 1:4:1, cooled at 10 K/ps", "note": "Over 32 of 32 sites, with a standard error of about 0.05.", "r²SCAN": -0.51, "HSE06": -0.31, "DD-PBE0": 0.16, "HISS": 0.03, "HSE06, relaxed": -0.28}, {"member": "In:Ga:Zn = 0:5:1, cooled at 10 K/ps", "note": "Over 31 of 32 sites, with a standard error of about 0.04.", "r²SCAN": -0.23, "HSE06": 0.0, "DD-PBE0": 0.53, "HISS": 0.35, "HSE06, relaxed": 0.03}], "agreement": {"margin": 0.07, "all methods": {"on_each_member's_sign": {"agree": 4, "disagree": 2}, "on_each_pair's_order": {"agree": 15, "disagree": 0}}, "HSE06 against r²SCAN": {"on_each_member's_sign": {"agree": 5, "disagree": 0, "too_close_to_tell": 1}, "on_each_pair's_order": {"agree": 15, "disagree": 0}, "mean_difference": 0.17, "mean_absolute_difference_as_percent_of_the_mean_size": 19.7, "mean_absolute_difference_in_changes_between_members_as_percent_of_their_mean_size": 9.9}, "DD-PBE0 against r²SCAN": {"on_each_member's_sign": {"agree": 4, "disagree": 2}, "on_each_pair's_order": {"agree": 15, "disagree": 0}, "mean_difference": 0.565, "mean_absolute_difference_as_percent_of_the_mean_size": 65.4, "mean_absolute_difference_in_changes_between_members_as_percent_of_their_mean_size": 30.9}, "HISS against r²SCAN": {"on_each_member's_sign": {"agree": 4, "disagree": 1, "too_close_to_tell": 1}, "on_each_pair's_order": {"agree": 15, "disagree": 0}, "mean_difference": 0.51, "mean_absolute_difference_as_percent_of_the_mean_size": 59.1, "mean_absolute_difference_in_changes_between_members_as_percent_of_their_mean_size": 11.3}, "HSE06, relaxed against r²SCAN": {"on_each_member's_sign": {"agree": 5, "disagree": 0, "too_close_to_tell": 1}, "on_each_pair's_order": {"agree": 15, "disagree": 0}, "mean_difference": 0.212, "mean_absolute_difference_as_percent_of_the_mean_size": 24.5, "mean_absolute_difference_in_changes_between_members_as_percent_of_their_mean_size": 7.8}}}, {"quantity": "the mean over sites of the formation energy at charge −1, in eV", "methods_and_checks": ["Plane-wave PAW DFT, in periodic amorphous cells of about 72 metal atoms that a learned potential quenched and r²SCAN relaxed. r²SCAN found the structures, and the hybrids are single points there. DD-PBE0 has 1/ε∞ of exact exchange, and HISS is a double range-separated hybrid. \"HSE06, relaxed\" is no single point, but has each structure converged again in HSE06. At each charge DFT relaxed starting structures about the site, and for a full shell that stayed there a learned potential proposed more. The lowest form at the site was taken, which needn't be the lowest in the cell. Where hops were searched, it then settled, step by step, into any lower minimum that it reaches with its electrons kept, either over less than 0.2 eV or, if that minimum is no hop away, by a way no higher than its lowest hop. Values are for the settled form unless they say otherwise. H was searched throughout one sphere, of radius 3.5 Å about an O, so its forms lie at different places. At +1 it's a hydroxyl. At −1 it was searched as H⁻ on metal, and separately as a hydroxyl beside two electrons that metals trap within 4.2 Å of the H, and a level takes the lower of those in each method unless it says otherwise. That second search mostly began by drawing two metals together as the O between them made way. It had no learned potential, hops or settling, so how fast its form arises is unknown, and charge 0 wasn't started from it. A formation energy has the Fermi level at the conduction edge, counts O from ½O₂ and H from ½H₂ at rest, and has Kumagai and Oba's correction for a charge's images. A level (q/q′) is the Fermi level at which those charges tie. Levels are counted from the same method's conduction edge in the perfect cell, with its atoms at rest, so a negative one is in the gap and a positive one in the band. A site that has no such form, as one that traps nothing, has no value. Two sites of a cell that give the same values, as where they lead to one form, count once. The methods share their sites, so they can agree on a difference that is only the sites' scatter, and the margin is only about one standard error of a difference. From each method's conduction edge, 29 levels lay on average 0.57 eV higher in r²SCAN than in the RPA with G₀W₀'s edge, and 0.40 higher in HSE06 (19 and 14% of G₀W₀'s gap). DD-PBE0's and HISS's differed from the RPA's by 2 and 5% of it (root mean squares), though their gaps are 17% wider. In a larger sample r²SCAN's offset from the RPA was about 60% greater in Ga₂O₃ than in In-rich films, and HSE06's 35% (from seven and eight levels), so both probably understate a fall in levels with Ga. Shallow forms may ionise in a larger cell, and are commonest in films with little Ga. We found no measured thermodynamic level or formation energy of this defect in an amorphous film, so those and their trends with composition are unchecked. r²SCAN and HSE06 make H a shallow donor in crystalline ZnO, In₂O₃ and β-Ga₂O₃, as H or muonium is observed to be, while DD-PBE0 and HISS put its (+1/−1) level 0.3 eV under β-Ga₂O₃'s conduction edge. In dense amorphous InGaZnO₄ each method makes the lowest H⁺ stabler than the lowest H⁻ up to the conduction edge, in all eight cells, and in HSE06 no neutral atom was stable at any of 58 sites, as measured carriers and muons imply. A hydroxyl beside two trapped electrons, which was searched after that check, is stabler than the cell's lowest H⁺ at the edge in one of them in DD-PBE0 and HISS, and in none in r²SCAN or HSE06. With no bar set, H⁻'s filled level there (at the 50 or so sites where it stood out from the valence band) was on average 27% shallower in HSE06 than a measured state that grows with H but may be OH's, and 3 to 6% deeper in HISS and DD-PBE0. Five of hydrogen's harmonic wavenumbers in crystalline ZnO and In₂O₃ were 5.3% from measured ones in r²SCAN (root mean square, with the stretches' anharmonicity taken out), which just misses our bar of 5%. HSE06's gap of amorphous InGaZnO₄ is 21% under measured ones, and DD-PBE0's and HISS's are 8 to 9% over."], "members": [{"member": "In:Ga:Zn = 5:0:1, cooled at 30 K/ps", "note": "Over 25 of 28 sites, with a standard error of about 0.09. At 20 of those 25 sites it rests on a form that is shallow in r²SCAN, with a filled level over the conduction edge or within 0.3 eV of it, and half or more of such forms ionised in a larger cell.", "r²SCAN": 1.16, "HSE06": 1.0, "DD-PBE0": 0.73, "HISS": 0.76, "HSE06, relaxed": 0.95}, {"member": "In:Ga:Zn = 4:1:1, cooled at 10 K/ps", "note": "Over 28 of 28 sites, with a standard error of about 0.07. At 13 of those 28 sites it rests on a form that is shallow in r²SCAN, with a filled level over the conduction edge or within 0.3 eV of it, and half or more of such forms ionised in a larger cell.", "r²SCAN": 0.95, "HSE06": 0.8, "DD-PBE0": 0.48, "HISS": 0.52, "HSE06, relaxed": 0.76}, {"member": "In:Ga:Zn = 3:2:1, cooled at 10 K/ps", "note": "Over 31 of 32 sites, with a standard error of about 0.07. At 15 of those 31 sites it rests on a form that is shallow in r²SCAN, with a filled level over the conduction edge or within 0.3 eV of it, and half or more of such forms ionised in a larger cell.", "r²SCAN": 0.79, "HSE06": 0.58, "DD-PBE0": 0.22, "HISS": 0.31, "HSE06, relaxed": 0.52}, {"member": "In:Ga:Zn = 2:3:1, cooled at 10 K/ps", "note": "Over 31 of 32 sites, with a standard error of about 0.08. At 8 of those 31 sites it rests on a form that is shallow in r²SCAN, with a filled level over the conduction edge or within 0.3 eV of it, and half or more of such forms ionised in a larger cell.", "r²SCAN": 0.78, "HSE06": 0.56, "DD-PBE0": 0.13, "HISS": 0.21, "HSE06, relaxed": 0.51}, {"member": "In:Ga:Zn = 1:4:1, cooled at 10 K/ps", "note": "Over 31 of 32 sites, with a standard error of about 0.07. At 4 of those 31 sites it rests on a form that is shallow in r²SCAN, with a filled level over the conduction edge or within 0.3 eV of it, and half or more of such forms ionised in a larger cell.", "r²SCAN": 0.59, "HSE06": 0.36, "DD-PBE0": -0.1, "HISS": 0.07, "HSE06, relaxed": 0.33}, {"member": "In:Ga:Zn = 0:5:1, cooled at 10 K/ps", "note": "Over 32 of 32 sites, with a standard error of about 0.05. At 1 of those 32 sites it rests on a form that is shallow in r²SCAN, with a filled level over the conduction edge or within 0.3 eV of it, and half or more of such forms ionised in a larger cell.", "r²SCAN": 0.62, "HSE06": 0.41, "DD-PBE0": -0.11, "HISS": 0.07, "HSE06, relaxed": 0.39}], "agreement": {"margin": 0.13, "all methods": {"on_each_member's_sign": {"agree": 3, "disagree": 0, "too_close_to_tell": 3}, "on_each_pair's_order": {"agree": 11, "disagree": 0, "too_close_to_tell": 4}}, "HSE06 against r²SCAN": {"on_each_member's_sign": {"agree": 6, "disagree": 0}, "on_each_pair's_order": {"agree": 13, "disagree": 0, "too_close_to_tell": 2}, "mean_difference": -0.197, "mean_absolute_difference_as_percent_of_the_mean_size": 24.1, "mean_absolute_difference_in_changes_between_members_as_percent_of_their_mean_size": 15.1}, "DD-PBE0 against r²SCAN": {"on_each_member's_sign": {"agree": 3, "disagree": 0, "too_close_to_tell": 3}, "on_each_pair's_order": {"agree": 13, "disagree": 0, "too_close_to_tell": 2}, "mean_difference": -0.59, "mean_absolute_difference_as_percent_of_the_mean_size": 72.4, "mean_absolute_difference_in_changes_between_members_as_percent_of_their_mean_size": 58.2}, "HISS against r²SCAN": {"on_each_member's_sign": {"agree": 4, "disagree": 0, "too_close_to_tell": 2}, "on_each_pair's_order": {"agree": 13, "disagree": 0, "too_close_to_tell": 2}, "mean_difference": -0.492, "mean_absolute_difference_as_percent_of_the_mean_size": 60.3, "mean_absolute_difference_in_changes_between_members_as_percent_of_their_mean_size": 32.5}, "HSE06, relaxed against r²SCAN": {"on_each_member's_sign": {"agree": 6, "disagree": 0}, "on_each_pair's_order": {"agree": 11, "disagree": 0, "too_close_to_tell": 4}, "mean_difference": -0.238, "mean_absolute_difference_as_percent_of_the_mean_size": 29.2, "mean_absolute_difference_in_changes_between_members_as_percent_of_their_mean_size": 15.8}}}, {"quantity": "the mean over sites of the highest filled Kohn–Sham level with over 8% on H, where that is near or over the valence edge, at charge −1, from the conduction edge, in eV", "methods_and_checks": ["Plane-wave PAW DFT, in periodic amorphous cells of about 72 metal atoms that a learned potential quenched and r²SCAN relaxed. r²SCAN found the structures, and the hybrids are single points there. DD-PBE0 has 1/ε∞ of exact exchange, and HISS is a double range-separated hybrid. \"HSE06, relaxed\" is no single point, but has each structure converged again in HSE06. At each charge DFT relaxed starting structures about the site, and for a full shell that stayed there a learned potential proposed more. The lowest form at the site was taken, which needn't be the lowest in the cell. Where hops were searched, it then settled, step by step, into any lower minimum that it reaches with its electrons kept, either over less than 0.2 eV or, if that minimum is no hop away, by a way no higher than its lowest hop. Values are for the settled form unless they say otherwise. H was searched throughout one sphere, of radius 3.5 Å about an O, so its forms lie at different places. At +1 it's a hydroxyl. At −1 it was searched as H⁻ on metal, and separately as a hydroxyl beside two electrons that metals trap within 4.2 Å of the H, and a level takes the lower of those in each method unless it says otherwise. That second search mostly began by drawing two metals together as the O between them made way. It had no learned potential, hops or settling, so how fast its form arises is unknown, and charge 0 wasn't started from it. A formation energy has the Fermi level at the conduction edge, counts O from ½O₂ and H from ½H₂ at rest, and has Kumagai and Oba's correction for a charge's images. A level (q/q′) is the Fermi level at which those charges tie. Levels are counted from the same method's conduction edge in the perfect cell, with its atoms at rest, so a negative one is in the gap and a positive one in the band. A site that has no such form, as one that traps nothing, has no value. Two sites of a cell that give the same values, as where they lead to one form, count once. The methods share their sites, so they can agree on a difference that is only the sites' scatter, and the margin is only about one standard error of a difference. From each method's conduction edge, 29 levels lay on average 0.57 eV higher in r²SCAN than in the RPA with G₀W₀'s edge, and 0.40 higher in HSE06 (19 and 14% of G₀W₀'s gap). DD-PBE0's and HISS's differed from the RPA's by 2 and 5% of it (root mean squares), though their gaps are 17% wider. In a larger sample r²SCAN's offset from the RPA was about 60% greater in Ga₂O₃ than in In-rich films, and HSE06's 35% (from seven and eight levels), so both probably understate a fall in levels with Ga. Shallow forms may ionise in a larger cell, and are commonest in films with little Ga. We found no measured thermodynamic level or formation energy of this defect in an amorphous film, so those and their trends with composition are unchecked. r²SCAN and HSE06 make H a shallow donor in crystalline ZnO, In₂O₃ and β-Ga₂O₃, as H or muonium is observed to be, while DD-PBE0 and HISS put its (+1/−1) level 0.3 eV under β-Ga₂O₃'s conduction edge. In dense amorphous InGaZnO₄ each method makes the lowest H⁺ stabler than the lowest H⁻ up to the conduction edge, in all eight cells, and in HSE06 no neutral atom was stable at any of 58 sites, as measured carriers and muons imply. A hydroxyl beside two trapped electrons, which was searched after that check, is stabler than the cell's lowest H⁺ at the edge in one of them in DD-PBE0 and HISS, and in none in r²SCAN or HSE06. With no bar set, H⁻'s filled level there (at the 50 or so sites where it stood out from the valence band) was on average 27% shallower in HSE06 than a measured state that grows with H but may be OH's, and 3 to 6% deeper in HISS and DD-PBE0. Five of hydrogen's harmonic wavenumbers in crystalline ZnO and In₂O₃ were 5.3% from measured ones in r²SCAN (root mean square, with the stretches' anharmonicity taken out), which just misses our bar of 5%. HSE06's gap of amorphous InGaZnO₄ is 21% under measured ones, and DD-PBE0's and HISS's are 8 to 9% over."], "members": [{"member": "In:Ga:Zn = 5:0:1, cooled at 30 K/ps", "note": "Over 21 of 28 sites, with a standard error of about 0.04. It leaves out any site whose level is buried in the valence band in one of these methods, and so may be too shallow.", "HSE06": -1.51, "DD-PBE0": -2.14, "HISS": -2.3, "HSE06, relaxed": -1.59}, {"member": "In:Ga:Zn = 4:1:1, cooled at 10 K/ps", "note": "Over 21 of 28 sites, with a standard error of about 0.03. It leaves out any site whose level is buried in the valence band in one of these methods, and so may be too shallow.", "r²SCAN": -0.87, "HSE06": -1.73, "DD-PBE0": -2.48, "HISS": -2.53, "HSE06, relaxed": -1.81}, {"member": "In:Ga:Zn = 3:2:1, cooled at 10 K/ps", "note": "Over 22 of 32 sites, with a standard error of about 0.04. It leaves out any site whose level is buried in the valence band in one of these methods, and so may be too shallow.", "r²SCAN": -1.06, "HSE06": -1.94, "DD-PBE0": -2.77, "HISS": -2.75, "HSE06, relaxed": -2.01}, {"member": "In:Ga:Zn = 2:3:1, cooled at 10 K/ps", "note": "Over 23 of 32 sites, with a standard error of about 0.05. It leaves out any site whose level is buried in the valence band in one of these methods, and so may be too shallow.", "r²SCAN": -1.28, "HSE06": -2.18, "DD-PBE0": -3.15, "HISS": -3.0, "HSE06, relaxed": -2.21}, {"member": "In:Ga:Zn = 1:4:1, cooled at 10 K/ps", "note": "Over 27 of 32 sites, with a standard error of about 0.05. It leaves out any site whose level is buried in the valence band in one of these methods, and so may be too shallow.", "r²SCAN": -1.49, "HSE06": -2.45, "DD-PBE0": -3.55, "HISS": -3.3, "HSE06, relaxed": -2.47}, {"member": "In:Ga:Zn = 0:5:1, cooled at 10 K/ps", "note": "Over 21 of 32 sites, with a standard error of about 0.04. It leaves out any site whose level is buried in the valence band in one of these methods, and so may be too shallow.", "r²SCAN": -1.77, "HSE06": -2.79, "DD-PBE0": -4.04, "HISS": -3.66, "HSE06, relaxed": -2.79}], "agreement": {"margin": 0.07, "all methods": {"on_each_member's_sign": {"agree": 6, "disagree": 0}, "on_each_pair's_order": {"agree": 15, "disagree": 0}}, "DD-PBE0 against HSE06": {"on_each_member's_sign": {"agree": 6, "disagree": 0}, "on_each_pair's_order": {"agree": 15, "disagree": 0}, "mean_difference": -0.922, "mean_absolute_difference_as_percent_of_the_mean_size": 43.9, "mean_absolute_difference_in_changes_between_members_as_percent_of_their_mean_size": 48.7}, "HISS against HSE06": {"on_each_member's_sign": {"agree": 6, "disagree": 0}, "on_each_pair's_order": {"agree": 15, "disagree": 0}, "mean_difference": -0.823, "mean_absolute_difference_as_percent_of_the_mean_size": 39.2, "mean_absolute_difference_in_changes_between_members_as_percent_of_their_mean_size": 6.4}, "HSE06, relaxed against HSE06": {"on_each_member's_sign": {"agree": 6, "disagree": 0}, "on_each_pair's_order": {"agree": 15, "disagree": 0}, "mean_difference": -0.0467, "mean_absolute_difference_as_percent_of_the_mean_size": 2.2, "mean_absolute_difference_in_changes_between_members_as_percent_of_their_mean_size": 7.0}, "r²SCAN against HSE06": {"on_each_member's_sign": {"agree": 5, "disagree": 0}, "on_each_pair's_order": {"agree": 10, "disagree": 0}, "mean_difference": 0.924, "mean_absolute_difference_as_percent_of_the_mean_size": 41.7, "mean_absolute_difference_in_changes_between_members_as_percent_of_their_mean_size": 15.2}}}, {"quantity": "the mean over sites of the trapped electrons' Kohn–Sham level, where it's the highest filled one, at charge −1, from the conduction edge, in eV", "methods_and_checks": ["Plane-wave PAW DFT, in periodic amorphous cells of about 72 metal atoms that a learned potential quenched and r²SCAN relaxed. r²SCAN found the structures, and the hybrids are single points there. DD-PBE0 has 1/ε∞ of exact exchange, and HISS is a double range-separated hybrid. \"HSE06, relaxed\" is no single point, but has each structure converged again in HSE06. At each charge DFT relaxed starting structures about the site, and for a full shell that stayed there a learned potential proposed more. The lowest form at the site was taken, which needn't be the lowest in the cell. Where hops were searched, it then settled, step by step, into any lower minimum that it reaches with its electrons kept, either over less than 0.2 eV or, if that minimum is no hop away, by a way no higher than its lowest hop. Values are for the settled form unless they say otherwise. H was searched throughout one sphere, of radius 3.5 Å about an O, so its forms lie at different places. At +1 it's a hydroxyl. At −1 it was searched as H⁻ on metal, and separately as a hydroxyl beside two electrons that metals trap within 4.2 Å of the H, and a level takes the lower of those in each method unless it says otherwise. That second search mostly began by drawing two metals together as the O between them made way. It had no learned potential, hops or settling, so how fast its form arises is unknown, and charge 0 wasn't started from it. A formation energy has the Fermi level at the conduction edge, counts O from ½O₂ and H from ½H₂ at rest, and has Kumagai and Oba's correction for a charge's images. A level (q/q′) is the Fermi level at which those charges tie. Levels are counted from the same method's conduction edge in the perfect cell, with its atoms at rest, so a negative one is in the gap and a positive one in the band. A site that has no such form, as one that traps nothing, has no value. Two sites of a cell that give the same values, as where they lead to one form, count once. The methods share their sites, so they can agree on a difference that is only the sites' scatter, and the margin is only about one standard error of a difference. From each method's conduction edge, 29 levels lay on average 0.57 eV higher in r²SCAN than in the RPA with G₀W₀'s edge, and 0.40 higher in HSE06 (19 and 14% of G₀W₀'s gap). DD-PBE0's and HISS's differed from the RPA's by 2 and 5% of it (root mean squares), though their gaps are 17% wider. In a larger sample r²SCAN's offset from the RPA was about 60% greater in Ga₂O₃ than in In-rich films, and HSE06's 35% (from seven and eight levels), so both probably understate a fall in levels with Ga. Shallow forms may ionise in a larger cell, and are commonest in films with little Ga. We found no measured thermodynamic level or formation energy of this defect in an amorphous film, so those and their trends with composition are unchecked. r²SCAN and HSE06 make H a shallow donor in crystalline ZnO, In₂O₃ and β-Ga₂O₃, as H or muonium is observed to be, while DD-PBE0 and HISS put its (+1/−1) level 0.3 eV under β-Ga₂O₃'s conduction edge. In dense amorphous InGaZnO₄ each method makes the lowest H⁺ stabler than the lowest H⁻ up to the conduction edge, in all eight cells, and in HSE06 no neutral atom was stable at any of 58 sites, as measured carriers and muons imply. A hydroxyl beside two trapped electrons, which was searched after that check, is stabler than the cell's lowest H⁺ at the edge in one of them in DD-PBE0 and HISS, and in none in r²SCAN or HSE06. With no bar set, H⁻'s filled level there (at the 50 or so sites where it stood out from the valence band) was on average 27% shallower in HSE06 than a measured state that grows with H but may be OH's, and 3 to 6% deeper in HISS and DD-PBE0. Five of hydrogen's harmonic wavenumbers in crystalline ZnO and In₂O₃ were 5.3% from measured ones in r²SCAN (root mean square, with the stretches' anharmonicity taken out), which just misses our bar of 5%. HSE06's gap of amorphous InGaZnO₄ is 21% under measured ones, and DD-PBE0's and HISS's are 8 to 9% over."], "members": [{"member": "In:Ga:Zn = 5:0:1, cooled at 30 K/ps", "note": "Over 24 of 28 sites, with a standard error of about 0.05. It leaves out any site whose level is buried in the valence band in one of these methods, and so may be too shallow. At 22 of those 24 sites it rests on a form that is shallow in r²SCAN, with a filled level over the conduction edge or within 0.3 eV of it, and half or more of such forms ionised in a larger cell.", "r²SCAN": 0.0, "HSE06": -0.45, "DD-PBE0": -1.04, "HISS": -0.87, "HSE06, relaxed": -0.63}, {"member": "In:Ga:Zn = 4:1:1, cooled at 10 K/ps", "note": "Over 24 of 28 sites, with a standard error of about 0.08. It leaves out any site whose level is buried in the valence band in one of these methods, and so may be too shallow. At 14 of those 24 sites it rests on a form that is shallow in r²SCAN, with a filled level over the conduction edge or within 0.3 eV of it, and half or more of such forms ionised in a larger cell.", "r²SCAN": -0.18, "HSE06": -0.68, "DD-PBE0": -1.37, "HISS": -1.15, "HSE06, relaxed": -0.85}, {"member": "In:Ga:Zn = 3:2:1, cooled at 10 K/ps", "note": "Over 29 of 32 sites, with a standard error of about 0.08. It leaves out any site whose level is buried in the valence band in one of these methods, and so may be too shallow. At 17 of those 29 sites it rests on a form that is shallow in r²SCAN, with a filled level over the conduction edge or within 0.3 eV of it, and half or more of such forms ionised in a larger cell.", "r²SCAN": -0.28, "HSE06": -0.8, "DD-PBE0": -1.57, "HISS": -1.28, "HSE06, relaxed": -0.97}, {"member": "In:Ga:Zn = 2:3:1, cooled at 10 K/ps", "note": "Over 30 of 32 sites, with a standard error of about 0.10. It leaves out any site whose level is buried in the valence band in one of these methods, and so may be too shallow. At 11 of those 30 sites it rests on a form that is shallow in r²SCAN, with a filled level over the conduction edge or within 0.3 eV of it, and half or more of such forms ionised in a larger cell.", "r²SCAN": -0.45, "HSE06": -1.04, "DD-PBE0": -1.92, "HISS": -1.55, "HSE06, relaxed": -1.16}, {"member": "In:Ga:Zn = 1:4:1, cooled at 10 K/ps", "note": "Over 31 of 32 sites, with a standard error of about 0.07. It leaves out any site whose level is buried in the valence band in one of these methods, and so may be too shallow. At 5 of those 31 sites it rests on a form that is shallow in r²SCAN, with a filled level over the conduction edge or within 0.3 eV of it, and half or more of such forms ionised in a larger cell.", "r²SCAN": -0.74, "HSE06": -1.39, "DD-PBE0": -2.39, "HISS": -1.95, "HSE06, relaxed": -1.46}, {"member": "In:Ga:Zn = 0:5:1, cooled at 10 K/ps", "note": "Over 31 of 32 sites, with a standard error of about 0.09. It leaves out any site whose level is buried in the valence band in one of these methods, and so may be too shallow. At 1 of those 31 sites it rests on a form that is shallow in r²SCAN, with a filled level over the conduction edge or within 0.3 eV of it, and half or more of such forms ionised in a larger cell.", "r²SCAN": -1.22, "HSE06": -1.98, "DD-PBE0": -3.14, "HISS": -2.65, "HSE06, relaxed": -2.0}], "agreement": {"margin": 0.14, "all methods": {"on_each_member's_sign": {"agree": 5, "disagree": 0, "too_close_to_tell": 1}, "on_each_pair's_order": {"agree": 14, "disagree": 0, "too_close_to_tell": 1}}, "HSE06 against r²SCAN": {"on_each_member's_sign": {"agree": 5, "disagree": 0, "too_close_to_tell": 1}, "on_each_pair's_order": {"agree": 14, "disagree": 0, "too_close_to_tell": 1}, "mean_difference": -0.578, "mean_absolute_difference_as_percent_of_the_mean_size": 120.9, "mean_absolute_difference_in_changes_between_members_as_percent_of_their_mean_size": 26.0}, "DD-PBE0 against r²SCAN": {"on_each_member's_sign": {"agree": 5, "disagree": 0, "too_close_to_tell": 1}, "on_each_pair's_order": {"agree": 14, "disagree": 0, "too_close_to_tell": 1}, "mean_difference": -1.43, "mean_absolute_difference_as_percent_of_the_mean_size": 298.3, "mean_absolute_difference_in_changes_between_members_as_percent_of_their_mean_size": 75.0}, "HISS against r²SCAN": {"on_each_member's_sign": {"agree": 5, "disagree": 0, "too_close_to_tell": 1}, "on_each_pair's_order": {"agree": 14, "disagree": 0, "too_close_to_tell": 1}, "mean_difference": -1.1, "mean_absolute_difference_as_percent_of_the_mean_size": 229.3, "mean_absolute_difference_in_changes_between_members_as_percent_of_their_mean_size": 45.5}, "HSE06, relaxed against r²SCAN": {"on_each_member's_sign": {"agree": 5, "disagree": 0, "too_close_to_tell": 1}, "on_each_pair's_order": {"agree": 14, "disagree": 0, "too_close_to_tell": 1}, "mean_difference": -0.7, "mean_absolute_difference_as_percent_of_the_mean_size": 146.3, "mean_absolute_difference_in_changes_between_members_as_percent_of_their_mean_size": 11.6}}}, {"quantity": "the mean over sites of the level (+1/−1) from the conduction edge with H⁻ alone at −1, in eV", "methods_and_checks": ["Plane-wave PAW DFT, in periodic amorphous cells of about 72 metal atoms that a learned potential quenched and r²SCAN relaxed. r²SCAN found the structures, and the hybrids are single points there. DD-PBE0 has 1/ε∞ of exact exchange, and HISS is a double range-separated hybrid. \"HSE06, relaxed\" is no single point, but has each structure converged again in HSE06. At each charge DFT relaxed starting structures about the site, and for a full shell that stayed there a learned potential proposed more. The lowest form at the site was taken, which needn't be the lowest in the cell. Where hops were searched, it then settled, step by step, into any lower minimum that it reaches with its electrons kept, either over less than 0.2 eV or, if that minimum is no hop away, by a way no higher than its lowest hop. Values are for the settled form unless they say otherwise. H was searched throughout one sphere, of radius 3.5 Å about an O, so its forms lie at different places. At +1 it's a hydroxyl. At −1 it was searched as H⁻ on metal, and separately as a hydroxyl beside two electrons that metals trap within 4.2 Å of the H, and a level takes the lower of those in each method unless it says otherwise. That second search mostly began by drawing two metals together as the O between them made way. It had no learned potential, hops or settling, so how fast its form arises is unknown, and charge 0 wasn't started from it. A formation energy has the Fermi level at the conduction edge, counts O from ½O₂ and H from ½H₂ at rest, and has Kumagai and Oba's correction for a charge's images. A level (q/q′) is the Fermi level at which those charges tie. Levels are counted from the same method's conduction edge in the perfect cell, with its atoms at rest, so a negative one is in the gap and a positive one in the band. A site that has no such form, as one that traps nothing, has no value. Two sites of a cell that give the same values, as where they lead to one form, count once. The methods share their sites, so they can agree on a difference that is only the sites' scatter, and the margin is only about one standard error of a difference. From each method's conduction edge, 29 levels lay on average 0.57 eV higher in r²SCAN than in the RPA with G₀W₀'s edge, and 0.40 higher in HSE06 (19 and 14% of G₀W₀'s gap). DD-PBE0's and HISS's differed from the RPA's by 2 and 5% of it (root mean squares), though their gaps are 17% wider. In a larger sample r²SCAN's offset from the RPA was about 60% greater in Ga₂O₃ than in In-rich films, and HSE06's 35% (from seven and eight levels), so both probably understate a fall in levels with Ga. Shallow forms may ionise in a larger cell, and are commonest in films with little Ga. We found no measured thermodynamic level or formation energy of this defect in an amorphous film, so those and their trends with composition are unchecked. r²SCAN and HSE06 make H a shallow donor in crystalline ZnO, In₂O₃ and β-Ga₂O₃, as H or muonium is observed to be, while DD-PBE0 and HISS put its (+1/−1) level 0.3 eV under β-Ga₂O₃'s conduction edge. In dense amorphous InGaZnO₄ each method makes the lowest H⁺ stabler than the lowest H⁻ up to the conduction edge, in all eight cells, and in HSE06 no neutral atom was stable at any of 58 sites, as measured carriers and muons imply. A hydroxyl beside two trapped electrons, which was searched after that check, is stabler than the cell's lowest H⁺ at the edge in one of them in DD-PBE0 and HISS, and in none in r²SCAN or HSE06. With no bar set, H⁻'s filled level there (at the 50 or so sites where it stood out from the valence band) was on average 27% shallower in HSE06 than a measured state that grows with H but may be OH's, and 3 to 6% deeper in HISS and DD-PBE0. Five of hydrogen's harmonic wavenumbers in crystalline ZnO and In₂O₃ were 5.3% from measured ones in r²SCAN (root mean square, with the stretches' anharmonicity taken out), which just misses our bar of 5%. HSE06's gap of amorphous InGaZnO₄ is 21% under measured ones, and DD-PBE0's and HISS's are 8 to 9% over."], "members": [{"member": "In:Ga:Zn = 5:0:1, cooled at 30 K/ps", "note": "Over 26 of 28 sites, with a standard error of about 0.04.", "r²SCAN": 1.52, "HSE06": 1.4, "DD-PBE0": 1.12, "HISS": 1.03, "HSE06, relaxed": 1.35}, {"member": "In:Ga:Zn = 4:1:1, cooled at 10 K/ps", "note": "Over 25 of 28 sites, with a standard error of about 0.04.", "r²SCAN": 1.3, "HSE06": 1.15, "DD-PBE0": 0.81, "HISS": 0.76, "HSE06, relaxed": 1.1}, {"member": "In:Ga:Zn = 3:2:1, cooled at 10 K/ps", "note": "Over 31 of 32 sites, with a standard error of about 0.03.", "r²SCAN": 1.17, "HSE06": 1.02, "DD-PBE0": 0.65, "HISS": 0.65, "HSE06, relaxed": 0.98}, {"member": "In:Ga:Zn = 2:3:1, cooled at 10 K/ps", "note": "Over 30 of 32 sites, with a standard error of about 0.05.", "r²SCAN": 1.02, "HSE06": 0.86, "DD-PBE0": 0.43, "HISS": 0.49, "HSE06, relaxed": 0.81}, {"member": "In:Ga:Zn = 1:4:1, cooled at 10 K/ps", "note": "Over 32 of 32 sites, with a standard error of about 0.05.", "r²SCAN": 0.76, "HSE06": 0.58, "DD-PBE0": 0.1, "HISS": 0.23, "HSE06, relaxed": 0.55}, {"member": "In:Ga:Zn = 0:5:1, cooled at 10 K/ps", "note": "Over 32 of 32 sites, with a standard error of about 0.03.", "r²SCAN": 0.5, "HSE06": 0.29, "DD-PBE0": -0.25, "HISS": -0.07, "HSE06, relaxed": 0.26}], "agreement": {"margin": 0.07, "all methods": {"on_each_member's_sign": {"agree": 5, "disagree": 1}, "on_each_pair's_order": {"agree": 15, "disagree": 0}}, "HSE06 against r²SCAN": {"on_each_member's_sign": {"agree": 6, "disagree": 0}, "on_each_pair's_order": {"agree": 15, "disagree": 0}, "mean_difference": -0.162, "mean_absolute_difference_as_percent_of_the_mean_size": 15.5, "mean_absolute_difference_in_changes_between_members_as_percent_of_their_mean_size": 8.0}, "DD-PBE0 against r²SCAN": {"on_each_member's_sign": {"agree": 5, "disagree": 1}, "on_each_pair's_order": {"agree": 15, "disagree": 0}, "mean_difference": -0.568, "mean_absolute_difference_as_percent_of_the_mean_size": 54.4, "mean_absolute_difference_in_changes_between_members_as_percent_of_their_mean_size": 33.9}, "HISS against r²SCAN": {"on_each_member's_sign": {"agree": 5, "disagree": 0, "too_close_to_tell": 1}, "on_each_pair's_order": {"agree": 15, "disagree": 0}, "mean_difference": -0.53, "mean_absolute_difference_as_percent_of_the_mean_size": 50.7, "mean_absolute_difference_in_changes_between_members_as_percent_of_their_mean_size": 6.7}, "HSE06, relaxed against r²SCAN": {"on_each_member's_sign": {"agree": 6, "disagree": 0}, "on_each_pair's_order": {"agree": 15, "disagree": 0}, "mean_difference": -0.203, "mean_absolute_difference_as_percent_of_the_mean_size": 19.5, "mean_absolute_difference_in_changes_between_members_as_percent_of_their_mean_size": 6.1}}}, {"quantity": "the mean over sites of the formation energy at charge −1 with H⁻ alone, in eV", "methods_and_checks": ["Plane-wave PAW DFT, in periodic amorphous cells of about 72 metal atoms that a learned potential quenched and r²SCAN relaxed. r²SCAN found the structures, and the hybrids are single points there. DD-PBE0 has 1/ε∞ of exact exchange, and HISS is a double range-separated hybrid. \"HSE06, relaxed\" is no single point, but has each structure converged again in HSE06. At each charge DFT relaxed starting structures about the site, and for a full shell that stayed there a learned potential proposed more. The lowest form at the site was taken, which needn't be the lowest in the cell. Where hops were searched, it then settled, step by step, into any lower minimum that it reaches with its electrons kept, either over less than 0.2 eV or, if that minimum is no hop away, by a way no higher than its lowest hop. Values are for the settled form unless they say otherwise. H was searched throughout one sphere, of radius 3.5 Å about an O, so its forms lie at different places. At +1 it's a hydroxyl. At −1 it was searched as H⁻ on metal, and separately as a hydroxyl beside two electrons that metals trap within 4.2 Å of the H, and a level takes the lower of those in each method unless it says otherwise. That second search mostly began by drawing two metals together as the O between them made way. It had no learned potential, hops or settling, so how fast its form arises is unknown, and charge 0 wasn't started from it. A formation energy has the Fermi level at the conduction edge, counts O from ½O₂ and H from ½H₂ at rest, and has Kumagai and Oba's correction for a charge's images. A level (q/q′) is the Fermi level at which those charges tie. Levels are counted from the same method's conduction edge in the perfect cell, with its atoms at rest, so a negative one is in the gap and a positive one in the band. A site that has no such form, as one that traps nothing, has no value. Two sites of a cell that give the same values, as where they lead to one form, count once. The methods share their sites, so they can agree on a difference that is only the sites' scatter, and the margin is only about one standard error of a difference. From each method's conduction edge, 29 levels lay on average 0.57 eV higher in r²SCAN than in the RPA with G₀W₀'s edge, and 0.40 higher in HSE06 (19 and 14% of G₀W₀'s gap). DD-PBE0's and HISS's differed from the RPA's by 2 and 5% of it (root mean squares), though their gaps are 17% wider. In a larger sample r²SCAN's offset from the RPA was about 60% greater in Ga₂O₃ than in In-rich films, and HSE06's 35% (from seven and eight levels), so both probably understate a fall in levels with Ga. Shallow forms may ionise in a larger cell, and are commonest in films with little Ga. We found no measured thermodynamic level or formation energy of this defect in an amorphous film, so those and their trends with composition are unchecked. r²SCAN and HSE06 make H a shallow donor in crystalline ZnO, In₂O₃ and β-Ga₂O₃, as H or muonium is observed to be, while DD-PBE0 and HISS put its (+1/−1) level 0.3 eV under β-Ga₂O₃'s conduction edge. In dense amorphous InGaZnO₄ each method makes the lowest H⁺ stabler than the lowest H⁻ up to the conduction edge, in all eight cells, and in HSE06 no neutral atom was stable at any of 58 sites, as measured carriers and muons imply. A hydroxyl beside two trapped electrons, which was searched after that check, is stabler than the cell's lowest H⁺ at the edge in one of them in DD-PBE0 and HISS, and in none in r²SCAN or HSE06. With no bar set, H⁻'s filled level there (at the 50 or so sites where it stood out from the valence band) was on average 27% shallower in HSE06 than a measured state that grows with H but may be OH's, and 3 to 6% deeper in HISS and DD-PBE0. Five of hydrogen's harmonic wavenumbers in crystalline ZnO and In₂O₃ were 5.3% from measured ones in r²SCAN (root mean square, with the stretches' anharmonicity taken out), which just misses our bar of 5%. HSE06's gap of amorphous InGaZnO₄ is 21% under measured ones, and DD-PBE0's and HISS's are 8 to 9% over."], "members": [{"member": "In:Ga:Zn = 5:0:1, cooled at 30 K/ps", "note": "Over 26 of 28 sites, with a standard error of about 0.08.", "r²SCAN": 1.61, "HSE06": 1.49, "DD-PBE0": 1.2, "HISS": 1.08, "HSE06, relaxed": 1.44}, {"member": "In:Ga:Zn = 4:1:1, cooled at 10 K/ps", "note": "Over 26 of 28 sites, with a standard error of about 0.06.", "r²SCAN": 1.44, "HSE06": 1.31, "DD-PBE0": 0.97, "HISS": 0.89, "HSE06, relaxed": 1.26}, {"member": "In:Ga:Zn = 3:2:1, cooled at 10 K/ps", "note": "Over 30 of 32 sites, with a standard error of about 0.06.", "r²SCAN": 1.39, "HSE06": 1.24, "DD-PBE0": 0.86, "HISS": 0.84, "HSE06, relaxed": 1.2}, {"member": "In:Ga:Zn = 2:3:1, cooled at 10 K/ps", "note": "Over 30 of 32 sites, with a standard error of about 0.06.", "r²SCAN": 1.16, "HSE06": 1.01, "DD-PBE0": 0.57, "HISS": 0.61, "HSE06, relaxed": 0.98}, {"member": "In:Ga:Zn = 1:4:1, cooled at 10 K/ps", "note": "Over 32 of 32 sites, with a standard error of about 0.07.", "r²SCAN": 1.01, "HSE06": 0.85, "DD-PBE0": 0.36, "HISS": 0.48, "HSE06, relaxed": 0.82}, {"member": "In:Ga:Zn = 0:5:1, cooled at 10 K/ps", "note": "Over 32 of 32 sites, with a standard error of about 0.06.", "r²SCAN": 0.76, "HSE06": 0.58, "DD-PBE0": 0.03, "HISS": 0.21, "HSE06, relaxed": 0.55}], "agreement": {"margin": 0.11, "all methods": {"on_each_member's_sign": {"agree": 5, "disagree": 0, "too_close_to_tell": 1}, "on_each_pair's_order": {"agree": 14, "disagree": 0, "too_close_to_tell": 1}}, "HSE06 against r²SCAN": {"on_each_member's_sign": {"agree": 6, "disagree": 0}, "on_each_pair's_order": {"agree": 14, "disagree": 0, "too_close_to_tell": 1}, "mean_difference": -0.148, "mean_absolute_difference_as_percent_of_the_mean_size": 12.1, "mean_absolute_difference_in_changes_between_members_as_percent_of_their_mean_size": 6.8}, "DD-PBE0 against r²SCAN": {"on_each_member's_sign": {"agree": 5, "disagree": 0, "too_close_to_tell": 1}, "on_each_pair's_order": {"agree": 14, "disagree": 0, "too_close_to_tell": 1}, "mean_difference": -0.563, "mean_absolute_difference_as_percent_of_the_mean_size": 45.9, "mean_absolute_difference_in_changes_between_members_as_percent_of_their_mean_size": 38.1}, "HISS against r²SCAN": {"on_each_member's_sign": {"agree": 6, "disagree": 0}, "on_each_pair's_order": {"agree": 14, "disagree": 0, "too_close_to_tell": 1}, "mean_difference": -0.543, "mean_absolute_difference_as_percent_of_the_mean_size": 44.2, "mean_absolute_difference_in_changes_between_members_as_percent_of_their_mean_size": 2.8}, "HSE06, relaxed against r²SCAN": {"on_each_member's_sign": {"agree": 6, "disagree": 0}, "on_each_pair's_order": {"agree": 14, "disagree": 0, "too_close_to_tell": 1}, "mean_difference": -0.187, "mean_absolute_difference_as_percent_of_the_mean_size": 15.2, "mean_absolute_difference_in_changes_between_members_as_percent_of_their_mean_size": 4.2}}}, {"quantity": "the mean over sites of the energy at charge −1 of the hydroxyl beside trapped electrons, over H⁻'s, in eV", "methods_and_checks": ["Plane-wave PAW DFT, in periodic amorphous cells of about 72 metal atoms that a learned potential quenched and r²SCAN relaxed. r²SCAN found the structures, and the hybrids are single points there. DD-PBE0 has 1/ε∞ of exact exchange, and HISS is a double range-separated hybrid. \"HSE06, relaxed\" is no single point, but has each structure converged again in HSE06. At each charge DFT relaxed starting structures about the site, and for a full shell that stayed there a learned potential proposed more. The lowest form at the site was taken, which needn't be the lowest in the cell. Where hops were searched, it then settled, step by step, into any lower minimum that it reaches with its electrons kept, either over less than 0.2 eV or, if that minimum is no hop away, by a way no higher than its lowest hop. Values are for the settled form unless they say otherwise. H was searched throughout one sphere, of radius 3.5 Å about an O, so its forms lie at different places. At +1 it's a hydroxyl. At −1 it was searched as H⁻ on metal, and separately as a hydroxyl beside two electrons that metals trap within 4.2 Å of the H, and a level takes the lower of those in each method unless it says otherwise. That second search mostly began by drawing two metals together as the O between them made way. It had no learned potential, hops or settling, so how fast its form arises is unknown, and charge 0 wasn't started from it. A formation energy has the Fermi level at the conduction edge, counts O from ½O₂ and H from ½H₂ at rest, and has Kumagai and Oba's correction for a charge's images. A level (q/q′) is the Fermi level at which those charges tie. Levels are counted from the same method's conduction edge in the perfect cell, with its atoms at rest, so a negative one is in the gap and a positive one in the band. A site that has no such form, as one that traps nothing, has no value. Two sites of a cell that give the same values, as where they lead to one form, count once. The methods share their sites, so they can agree on a difference that is only the sites' scatter, and the margin is only about one standard error of a difference. From each method's conduction edge, 29 levels lay on average 0.57 eV higher in r²SCAN than in the RPA with G₀W₀'s edge, and 0.40 higher in HSE06 (19 and 14% of G₀W₀'s gap). DD-PBE0's and HISS's differed from the RPA's by 2 and 5% of it (root mean squares), though their gaps are 17% wider. In a larger sample r²SCAN's offset from the RPA was about 60% greater in Ga₂O₃ than in In-rich films, and HSE06's 35% (from seven and eight levels), so both probably understate a fall in levels with Ga. Shallow forms may ionise in a larger cell, and are commonest in films with little Ga. We found no measured thermodynamic level or formation energy of this defect in an amorphous film, so those and their trends with composition are unchecked. r²SCAN and HSE06 make H a shallow donor in crystalline ZnO, In₂O₃ and β-Ga₂O₃, as H or muonium is observed to be, while DD-PBE0 and HISS put its (+1/−1) level 0.3 eV under β-Ga₂O₃'s conduction edge. In dense amorphous InGaZnO₄ each method makes the lowest H⁺ stabler than the lowest H⁻ up to the conduction edge, in all eight cells, and in HSE06 no neutral atom was stable at any of 58 sites, as measured carriers and muons imply. A hydroxyl beside two trapped electrons, which was searched after that check, is stabler than the cell's lowest H⁺ at the edge in one of them in DD-PBE0 and HISS, and in none in r²SCAN or HSE06. With no bar set, H⁻'s filled level there (at the 50 or so sites where it stood out from the valence band) was on average 27% shallower in HSE06 than a measured state that grows with H but may be OH's, and 3 to 6% deeper in HISS and DD-PBE0. Five of hydrogen's harmonic wavenumbers in crystalline ZnO and In₂O₃ were 5.3% from measured ones in r²SCAN (root mean square, with the stretches' anharmonicity taken out), which just misses our bar of 5%. HSE06's gap of amorphous InGaZnO₄ is 21% under measured ones, and DD-PBE0's and HISS's are 8 to 9% over."], "members": [{"member": "In:Ga:Zn = 5:0:1, cooled at 30 K/ps", "note": "Over 23 of 28 sites, with a standard error of about 0.07. At 21 of those 23 sites it rests on a form that is shallow in r²SCAN, with a filled level over the conduction edge or within 0.3 eV of it, and half or more of such forms ionised in a larger cell.", "r²SCAN": -0.48, "HSE06": -0.51, "DD-PBE0": -0.5, "HISS": -0.3, "HSE06, relaxed": -0.52}, {"member": "In:Ga:Zn = 4:1:1, cooled at 10 K/ps", "note": "Over 25 of 28 sites, with a standard error of about 0.09. At 13 of those 25 sites it rests on a form that is shallow in r²SCAN, with a filled level over the conduction edge or within 0.3 eV of it, and half or more of such forms ionised in a larger cell.", "r²SCAN": -0.51, "HSE06": -0.53, "DD-PBE0": -0.51, "HISS": -0.33, "HSE06, relaxed": -0.53}, {"member": "In:Ga:Zn = 3:2:1, cooled at 10 K/ps", "note": "Over 29 of 32 sites, with a standard error of about 0.08. At 16 of those 29 sites it rests on a form that is shallow in r²SCAN, with a filled level over the conduction edge or within 0.3 eV of it, and half or more of such forms ionised in a larger cell.", "r²SCAN": -0.6, "HSE06": -0.65, "DD-PBE0": -0.62, "HISS": -0.47, "HSE06, relaxed": -0.67}, {"member": "In:Ga:Zn = 2:3:1, cooled at 10 K/ps", "note": "Over 29 of 32 sites, with a standard error of about 0.07. At 10 of those 29 sites it rests on a form that is shallow in r²SCAN, with a filled level over the conduction edge or within 0.3 eV of it, and half or more of such forms ionised in a larger cell.", "r²SCAN": -0.33, "HSE06": -0.4, "DD-PBE0": -0.37, "HISS": -0.28, "HSE06, relaxed": -0.4}, {"member": "In:Ga:Zn = 1:4:1, cooled at 10 K/ps", "note": "Over 31 of 32 sites, with a standard error of about 0.10. At 5 of those 31 sites it rests on a form that is shallow in r²SCAN, with a filled level over the conduction edge or within 0.3 eV of it, and half or more of such forms ionised in a larger cell.", "r²SCAN": -0.3, "HSE06": -0.39, "DD-PBE0": -0.36, "HISS": -0.26, "HSE06, relaxed": -0.39}, {"member": "In:Ga:Zn = 0:5:1, cooled at 10 K/ps", "note": "Over 31 of 32 sites, with a standard error of about 0.06. At 1 of those 31 sites it rests on a form that is shallow in r²SCAN, with a filled level over the conduction edge or within 0.3 eV of it, and half or more of such forms ionised in a larger cell.", "r²SCAN": -0.08, "HSE06": -0.11, "DD-PBE0": -0.06, "HISS": 0.01, "HSE06, relaxed": -0.11}], "agreement": {"margin": 0.14, "all methods": {"on_each_member's_sign": {"agree": 5, "disagree": 0, "too_close_to_tell": 1}, "on_each_pair's_order": {"agree": 7, "disagree": 0, "too_close_to_tell": 8}}, "HSE06 against r²SCAN": {"on_each_member's_sign": {"agree": 5, "disagree": 0, "too_close_to_tell": 1}, "on_each_pair's_order": {"agree": 7, "disagree": 0, "too_close_to_tell": 8}, "mean_difference": -0.0483, "mean_absolute_difference_as_percent_of_the_mean_size": 12.6, "mean_absolute_difference_in_changes_between_members_as_percent_of_their_mean_size": 14.5}, "DD-PBE0 against r²SCAN": {"on_each_member's_sign": {"agree": 5, "disagree": 0, "too_close_to_tell": 1}, "on_each_pair's_order": {"agree": 8, "disagree": 0, "too_close_to_tell": 7}, "mean_difference": -0.02, "mean_absolute_difference_as_percent_of_the_mean_size": 7.0, "mean_absolute_difference_in_changes_between_members_as_percent_of_their_mean_size": 15.4}, "HISS against r²SCAN": {"on_each_member's_sign": {"agree": 5, "disagree": 0, "too_close_to_tell": 1}, "on_each_pair's_order": {"agree": 7, "disagree": 0, "too_close_to_tell": 8}, "mean_difference": 0.112, "mean_absolute_difference_as_percent_of_the_mean_size": 29.1, "mean_absolute_difference_in_changes_between_members_as_percent_of_their_mean_size": 33.4}, "HSE06, relaxed against r²SCAN": {"on_each_member's_sign": {"agree": 5, "disagree": 0, "too_close_to_tell": 1}, "on_each_pair's_order": {"agree": 7, "disagree": 0, "too_close_to_tell": 8}, "mean_difference": -0.0533, "mean_absolute_difference_as_percent_of_the_mean_size": 13.9, "mean_absolute_difference_in_changes_between_members_as_percent_of_their_mean_size": 14.8}}}, {"quantity": "the mean over sites of the barrier of the lowest hop found at charge −1 (H moves among the metals), in eV", "methods_and_checks": ["Plane-wave PAW DFT, in periodic amorphous cells of about 72 metal atoms that a learned potential quenched and r²SCAN relaxed. r²SCAN found the structures, and the hybrids are single points there. DD-PBE0 has 1/ε∞ of exact exchange, and HISS is a double range-separated hybrid. \"HSE06, relaxed\" is no single point, but has each structure converged again in HSE06. At each charge DFT relaxed starting structures about the site, and for a full shell that stayed there a learned potential proposed more. The lowest form at the site was taken, which needn't be the lowest in the cell. Where hops were searched, it then settled, step by step, into any lower minimum that it reaches with its electrons kept, either over less than 0.2 eV or, if that minimum is no hop away, by a way no higher than its lowest hop. Values are for the settled form unless they say otherwise. H was searched throughout one sphere, of radius 3.5 Å about an O, so its forms lie at different places. At +1 it's a hydroxyl. At −1 it was searched as H⁻ on metal, and separately as a hydroxyl beside two electrons that metals trap within 4.2 Å of the H, and a level takes the lower of those in each method unless it says otherwise. That second search mostly began by drawing two metals together as the O between them made way. It had no learned potential, hops or settling, so how fast its form arises is unknown, and charge 0 wasn't started from it. A hop moves an O or H by over 1.5 Å to another site, or changes what an H is bonded to. It keeps any trapped electrons at every minimum and saddle on its way, and in r²SCAN has a barrier back of at least 0.15 eV. Its barrier is r²SCAN's highest saddle over the start, with no zero-point energy or correction for images. Where it has several, those within 0.1 eV of that one were tested too, and some lower ones, as where its prefactor is large. Its rate adds the waiting time over any of them that lengthens the wait by a quarter or more in some method. An untested one may still be the slowest. A rate is along that one way, and counts no time in any minimum but the start. A hop's end may fall further. A single hop may be undone, so these aren't the activation energies of diffusion. A hop is a site's lowest of its sort in r²SCAN, even where the defect would sooner ionise. A site has no value where none of that sort was converged, and may have none where its search suggests a lower one, so those that have one needn't be typical. Nor has it one in a method in which the hop is shallow, with a filled level at its start or a counted saddle over the conduction edge or within 0.3 eV of it. Two sites of a cell that give the same values, as where they lead to one form, count once. The methods share their sites, so they can agree on a difference that is only the sites' scatter, and the margin is only about one standard error of a difference. Against the RPA at the same structures, 36 barriers of defects with H were on average 12% lower in r²SCAN, and 7 to 8% in HSE06 and DD-PBE0, while HISS's scattered by 12%. For 24 of bare vacancies, the root mean square difference was 5% in HSE06 and DD-PBE0, 10% in r²SCAN and 14% in HISS. Converged again in cells eight times as large, in r²SCAN at the lower cutoff, 61 barriers moved by 0.10 eV (root mean square; 12% of their mean), and most where the defect rearranges the film widely. Nine more had saddles whose filled level lay over r²SCAN's conduction edge or within 0.3 eV of it, and at least four of those ionised. Even with their electrons kept at the defect, the nine fell by 25% on average (17% in HSE06 at those structures), and two by over 75%. We found no measurement of single hops in a film, or of H⁻'s, so only H⁺'s long-range diffusion was tested. For H⁺ in crystalline In₂O₃, HSE06's diffusivity at 450 °C was 6 times the measured one, within our bar of 30 times, but its activation energy was 44% (0.21 eV) too high, which misses our bar of 25%. In amorphous InGaZnO₄, HSE06's diffusivity (a geometric mean of eight cells) was off from four measured ones by a factor of 12 (from the logarithms' root mean square), within the bar of 30, being about 12 times too low at 100 °C and 19 times too high at 400. Its activation energy was 54% (0.44 eV) over the slope through those four, which misses the bar of 25%, and the other methods' were 46 to 68% over. The search was widened after the first comparison, in which HSE06 had a factor of 14 and 61%. The four are from one study, by way of a later paper's figure, of films rich in H whose ratio we took to be 1:1:1, and don't lie on one line: deuterium's slope up to 200 °C is 0.89 eV, and H's from 300 °C is 1.29. In crystalline ZnO, where we set no bar as measured slopes disagree, HSE06's diffusivity at 300 °C was about 85 times two measured ones, which traps may lower. Models of films' anneals and transistors' drift that were built on like calculations have missed their tests against measurements."], "members": [{"member": "In:Ga:Zn = 5:0:1, cooled at 30 K/ps", "note": "Over 22 of 28 sites, with a standard error of about 0.08. In r²SCAN the defect would probably ionise first at 11 of them, and the hop is shallow at 9 of them, where a larger cell would probably lower its barrier.", "HSE06": 0.87, "DD-PBE0": 0.87, "HISS": 0.95, "HSE06, relaxed": 0.87}, {"member": "In:Ga:Zn = 4:1:1, cooled at 10 K/ps", "note": "Over 18 of 28 sites, with a standard error of about 0.09. In r²SCAN the defect would probably ionise first at 7 of them.", "r²SCAN": 0.84, "HSE06": 0.88, "DD-PBE0": 0.88, "HISS": 0.98, "HSE06, relaxed": 0.87}, {"member": "In:Ga:Zn = 3:2:1, cooled at 10 K/ps", "note": "Over 28 of 32 sites, with a standard error of about 0.07. In r²SCAN the defect would probably ionise first at 7 of them.", "r²SCAN": 0.76, "HSE06": 0.78, "DD-PBE0": 0.79, "HISS": 0.84, "HSE06, relaxed": 0.78}, {"member": "In:Ga:Zn = 2:3:1, cooled at 10 K/ps", "note": "Over 28 of 32 sites, with a standard error of about 0.06. In r²SCAN the defect would probably ionise first at 4 of them.", "r²SCAN": 0.89, "HSE06": 0.91, "DD-PBE0": 0.92, "HISS": 0.99, "HSE06, relaxed": 0.91}, {"member": "In:Ga:Zn = 1:4:1, cooled at 10 K/ps", "note": "Over 30 of 32 sites, with a standard error of about 0.07. In r²SCAN the defect would probably ionise first at 3 of them.", "r²SCAN": 0.9, "HSE06": 0.91, "DD-PBE0": 0.93, "HISS": 1.0, "HSE06, relaxed": 0.91}, {"member": "In:Ga:Zn = 0:5:1, cooled at 10 K/ps", "note": "Over 30 of 32 sites, with a standard error of about 0.06.", "r²SCAN": 0.8, "HSE06": 0.81, "DD-PBE0": 0.81, "HISS": 0.84, "HSE06, relaxed": 0.81}], "agreement": {"margin": 0.12, "all methods": {"on_each_member's_sign": {"agree": 6, "disagree": 0}, "on_each_pair's_order": {"agree": 2, "disagree": 0, "too_close_to_tell": 13}}, "DD-PBE0 against HSE06": {"on_each_member's_sign": {"agree": 6, "disagree": 0}, "on_each_pair's_order": {"agree": 2, "disagree": 0, "too_close_to_tell": 13}, "mean_difference": 0.00667, "mean_absolute_difference_as_percent_of_the_mean_size": 0.8, "mean_absolute_difference_in_changes_between_members_as_percent_of_their_mean_size": null}, "HISS against HSE06": {"on_each_member's_sign": {"agree": 6, "disagree": 0}, "on_each_pair's_order": {"agree": 2, "disagree": 0, "too_close_to_tell": 13}, "mean_difference": 0.0733, "mean_absolute_difference_as_percent_of_the_mean_size": 8.5, "mean_absolute_difference_in_changes_between_members_as_percent_of_their_mean_size": null}, "HSE06, relaxed against HSE06": {"on_each_member's_sign": {"agree": 6, "disagree": 0}, "on_each_pair's_order": {"agree": 2, "disagree": 0, "too_close_to_tell": 13}, "mean_difference": -0.00167, "mean_absolute_difference_as_percent_of_the_mean_size": 0.2, "mean_absolute_difference_in_changes_between_members_as_percent_of_their_mean_size": null}, "r²SCAN against HSE06": {"on_each_member's_sign": {"agree": 5, "disagree": 0}, "on_each_pair's_order": {"agree": 2, "disagree": 0, "too_close_to_tell": 8}, "mean_difference": -0.02, "mean_absolute_difference_as_percent_of_the_mean_size": 2.3, "mean_absolute_difference_in_changes_between_members_as_percent_of_their_mean_size": null}}}, {"quantity": "the mean over sites of log10 of the rate per second of the lowest hop found at charge −1 (H moves among the metals), at 400 °C", "methods_and_checks": ["Plane-wave PAW DFT, in periodic amorphous cells of about 72 metal atoms that a learned potential quenched and r²SCAN relaxed. r²SCAN found the structures, and the hybrids are single points there. DD-PBE0 has 1/ε∞ of exact exchange, and HISS is a double range-separated hybrid. \"HSE06, relaxed\" is no single point, but has each structure converged again in HSE06. At each charge DFT relaxed starting structures about the site, and for a full shell that stayed there a learned potential proposed more. The lowest form at the site was taken, which needn't be the lowest in the cell. Where hops were searched, it then settled, step by step, into any lower minimum that it reaches with its electrons kept, either over less than 0.2 eV or, if that minimum is no hop away, by a way no higher than its lowest hop. Values are for the settled form unless they say otherwise. H was searched throughout one sphere, of radius 3.5 Å about an O, so its forms lie at different places. At +1 it's a hydroxyl. At −1 it was searched as H⁻ on metal, and separately as a hydroxyl beside two electrons that metals trap within 4.2 Å of the H, and a level takes the lower of those in each method unless it says otherwise. That second search mostly began by drawing two metals together as the O between them made way. It had no learned potential, hops or settling, so how fast its form arises is unknown, and charge 0 wasn't started from it. A hop moves an O or H by over 1.5 Å to another site, or changes what an H is bonded to. It keeps any trapped electrons at every minimum and saddle on its way, and in r²SCAN has a barrier back of at least 0.15 eV. Its barrier is r²SCAN's highest saddle over the start, with no zero-point energy or correction for images. Where it has several, those within 0.1 eV of that one were tested too, and some lower ones, as where its prefactor is large. Its rate adds the waiting time over any of them that lengthens the wait by a quarter or more in some method. An untested one may still be the slowest. A rate is along that one way, and counts no time in any minimum but the start. A hop's end may fall further. A single hop may be undone, so these aren't the activation energies of diffusion. A hop is a site's lowest of its sort in r²SCAN, even where the defect would sooner ionise. A site has no value where none of that sort was converged, and may have none where its search suggests a lower one, so those that have one needn't be typical. Nor has it one in a method in which the hop is shallow, with a filled level at its start or a counted saddle over the conduction edge or within 0.3 eV of it. Rates are from harmonic transition-state theory with quantum modes and no thermal expansion, times Skodje and Truhlar's tunnelling factor for a parabolic barrier. A prefactor is one saddle's rate divided by exp(−barrier/kT), so it includes the zero-point energy, which the barrier leaves out. Every method's rate has r²SCAN's prefactor, in which any other mode within 15 cm⁻¹ of zero counts as 15. Two sites of a cell that give the same values, as where they lead to one form, count once. The methods share their sites, so they can agree on a difference that is only the sites' scatter, and the margin is only about one standard error of a difference. Against the RPA at the same structures, 36 barriers of defects with H were on average 12% lower in r²SCAN, and 7 to 8% in HSE06 and DD-PBE0, while HISS's scattered by 12%. For 24 of bare vacancies, the root mean square difference was 5% in HSE06 and DD-PBE0, 10% in r²SCAN and 14% in HISS. Converged again in cells eight times as large, in r²SCAN at the lower cutoff, 61 barriers moved by 0.10 eV (root mean square; 12% of their mean), and most where the defect rearranges the film widely. Nine more had saddles whose filled level lay over r²SCAN's conduction edge or within 0.3 eV of it, and at least four of those ionised. Even with their electrons kept at the defect, the nine fell by 25% on average (17% in HSE06 at those structures), and two by over 75%. We found no measurement of single hops in a film, or of H⁻'s, so only H⁺'s long-range diffusion was tested. For H⁺ in crystalline In₂O₃, HSE06's diffusivity at 450 °C was 6 times the measured one, within our bar of 30 times, but its activation energy was 44% (0.21 eV) too high, which misses our bar of 25%. In amorphous InGaZnO₄, HSE06's diffusivity (a geometric mean of eight cells) was off from four measured ones by a factor of 12 (from the logarithms' root mean square), within the bar of 30, being about 12 times too low at 100 °C and 19 times too high at 400. Its activation energy was 54% (0.44 eV) over the slope through those four, which misses the bar of 25%, and the other methods' were 46 to 68% over. The search was widened after the first comparison, in which HSE06 had a factor of 14 and 61%. The four are from one study, by way of a later paper's figure, of films rich in H whose ratio we took to be 1:1:1, and don't lie on one line: deuterium's slope up to 200 °C is 0.89 eV, and H's from 300 °C is 1.29. In crystalline ZnO, where we set no bar as measured slopes disagree, HSE06's diffusivity at 300 °C was about 85 times two measured ones, which traps may lower. Models of films' anneals and transistors' drift that were built on like calculations have missed their tests against measurements."], "members": [{"member": "In:Ga:Zn = 5:0:1, cooled at 30 K/ps", "note": "Over 21 of 28 sites, with a standard error of about 0.65. In r²SCAN the defect would probably ionise first at 11 of them, and the hop is shallow at 9 of them, where a larger cell would probably lower its barrier.", "HSE06": 6.5, "DD-PBE0": 6.5, "HISS": 6.0, "HSE06, relaxed": 6.5}, {"member": "In:Ga:Zn = 4:1:1, cooled at 10 K/ps", "note": "Over 18 of 28 sites, with a standard error of about 0.66. In r²SCAN the defect would probably ionise first at 7 of them.", "r²SCAN": 6.9, "HSE06": 6.7, "DD-PBE0": 6.7, "HISS": 5.9, "HSE06, relaxed": 6.7}, {"member": "In:Ga:Zn = 3:2:1, cooled at 10 K/ps", "note": "Over 28 of 32 sites, with a standard error of about 0.52. In r²SCAN the defect would probably ionise first at 7 of them.", "r²SCAN": 7.2, "HSE06": 7.1, "DD-PBE0": 7.0, "HISS": 6.6, "HSE06, relaxed": 7.1}, {"member": "In:Ga:Zn = 2:3:1, cooled at 10 K/ps", "note": "Over 28 of 32 sites, with a standard error of about 0.47. In r²SCAN the defect would probably ionise first at 4 of them.", "r²SCAN": 6.6, "HSE06": 6.4, "DD-PBE0": 6.3, "HISS": 5.8, "HSE06, relaxed": 6.4}, {"member": "In:Ga:Zn = 1:4:1, cooled at 10 K/ps", "note": "Over 30 of 32 sites, with a standard error of about 0.56. In r²SCAN the defect would probably ionise first at 3 of them.", "r²SCAN": 6.2, "HSE06": 6.1, "DD-PBE0": 6.0, "HISS": 5.5, "HSE06, relaxed": 6.1}, {"member": "In:Ga:Zn = 0:5:1, cooled at 10 K/ps", "note": "Over 30 of 32 sites, with a standard error of about 0.43.", "r²SCAN": 7.1, "HSE06": 7.1, "DD-PBE0": 7.0, "HISS": 6.8, "HSE06, relaxed": 7.0}], "agreement": {"margin": 0.93, "all methods": {"on_each_member's_sign": {"agree": 6, "disagree": 0}, "on_each_pair's_order": {"agree": 1, "disagree": 0, "too_close_to_tell": 14}}, "DD-PBE0 against HSE06": {"on_each_member's_sign": {"agree": 6, "disagree": 0}, "on_each_pair's_order": {"agree": 2, "disagree": 0, "too_close_to_tell": 13}, "mean_difference": -0.0667, "mean_absolute_difference_as_percent_of_the_mean_size": 1.0, "mean_absolute_difference_in_changes_between_members_as_percent_of_their_mean_size": null}, "HISS against HSE06": {"on_each_member's_sign": {"agree": 6, "disagree": 0}, "on_each_pair's_order": {"agree": 2, "disagree": 0, "too_close_to_tell": 13}, "mean_difference": -0.55, "mean_absolute_difference_as_percent_of_the_mean_size": 8.3, "mean_absolute_difference_in_changes_between_members_as_percent_of_their_mean_size": null}, "HSE06, relaxed against HSE06": {"on_each_member's_sign": {"agree": 6, "disagree": 0}, "on_each_pair's_order": {"agree": 1, "disagree": 0, "too_close_to_tell": 14}, "mean_difference": -0.0167, "mean_absolute_difference_as_percent_of_the_mean_size": 0.3, "mean_absolute_difference_in_changes_between_members_as_percent_of_their_mean_size": null}, "r²SCAN against HSE06": {"on_each_member's_sign": {"agree": 5, "disagree": 0}, "on_each_pair's_order": {"agree": 1, "disagree": 0, "too_close_to_tell": 9}, "mean_difference": 0.12, "mean_absolute_difference_as_percent_of_the_mean_size": 1.8, "mean_absolute_difference_in_changes_between_members_as_percent_of_their_mean_size": null}}}, {"quantity": "the mean over sites of the barrier of the lowest hop found at charge +1 (the proton moves to another O), in eV", "methods_and_checks": ["Plane-wave PAW DFT, in periodic amorphous cells of about 72 metal atoms that a learned potential quenched and r²SCAN relaxed. r²SCAN found the structures, and the hybrids are single points there. DD-PBE0 has 1/ε∞ of exact exchange, and HISS is a double range-separated hybrid. \"HSE06, relaxed\" is no single point, but has each structure converged again in HSE06. At each charge DFT relaxed starting structures about the site, and for a full shell that stayed there a learned potential proposed more. The lowest form at the site was taken, which needn't be the lowest in the cell. Where hops were searched, it then settled, step by step, into any lower minimum that it reaches with its electrons kept, either over less than 0.2 eV or, if that minimum is no hop away, by a way no higher than its lowest hop. Values are for the settled form unless they say otherwise. H was searched throughout one sphere, of radius 3.5 Å about an O, so its forms lie at different places. At +1 it's a hydroxyl. At −1 it was searched as H⁻ on metal, and separately as a hydroxyl beside two electrons that metals trap within 4.2 Å of the H, and a level takes the lower of those in each method unless it says otherwise. That second search mostly began by drawing two metals together as the O between them made way. It had no learned potential, hops or settling, so how fast its form arises is unknown, and charge 0 wasn't started from it. A hop moves an O or H by over 1.5 Å to another site, or changes what an H is bonded to. It keeps any trapped electrons at every minimum and saddle on its way, and in r²SCAN has a barrier back of at least 0.15 eV. Its barrier is r²SCAN's highest saddle over the start, with no zero-point energy or correction for images. Where it has several, those within 0.1 eV of that one were tested too, and some lower ones, as where its prefactor is large. Its rate adds the waiting time over any of them that lengthens the wait by a quarter or more in some method. An untested one may still be the slowest. A rate is along that one way, and counts no time in any minimum but the start. A hop's end may fall further. A single hop may be undone, so these aren't the activation energies of diffusion. A hop is a site's lowest of its sort in r²SCAN, even where the defect would sooner ionise. A site has no value where none of that sort was converged, and may have none where its search suggests a lower one, so those that have one needn't be typical. Nor has it one in a method in which the hop is shallow, with a filled level at its start or a counted saddle over the conduction edge or within 0.3 eV of it. Two sites of a cell that give the same values, as where they lead to one form, count once. The methods share their sites, so they can agree on a difference that is only the sites' scatter, and the margin is only about one standard error of a difference. Against the RPA at the same structures, 36 barriers of defects with H were on average 12% lower in r²SCAN, and 7 to 8% in HSE06 and DD-PBE0, while HISS's scattered by 12%. For 24 of bare vacancies, the root mean square difference was 5% in HSE06 and DD-PBE0, 10% in r²SCAN and 14% in HISS. Converged again in cells eight times as large, in r²SCAN at the lower cutoff, 61 barriers moved by 0.10 eV (root mean square; 12% of their mean), and most where the defect rearranges the film widely. Nine more had saddles whose filled level lay over r²SCAN's conduction edge or within 0.3 eV of it, and at least four of those ionised. Even with their electrons kept at the defect, the nine fell by 25% on average (17% in HSE06 at those structures), and two by over 75%. We found no measurement of single hops in a film, or of H⁻'s, so only H⁺'s long-range diffusion was tested. For H⁺ in crystalline In₂O₃, HSE06's diffusivity at 450 °C was 6 times the measured one, within our bar of 30 times, but its activation energy was 44% (0.21 eV) too high, which misses our bar of 25%. In amorphous InGaZnO₄, HSE06's diffusivity (a geometric mean of eight cells) was off from four measured ones by a factor of 12 (from the logarithms' root mean square), within the bar of 30, being about 12 times too low at 100 °C and 19 times too high at 400. Its activation energy was 54% (0.44 eV) over the slope through those four, which misses the bar of 25%, and the other methods' were 46 to 68% over. The search was widened after the first comparison, in which HSE06 had a factor of 14 and 61%. The four are from one study, by way of a later paper's figure, of films rich in H whose ratio we took to be 1:1:1, and don't lie on one line: deuterium's slope up to 200 °C is 0.89 eV, and H's from 300 °C is 1.29. In crystalline ZnO, where we set no bar as measured slopes disagree, HSE06's diffusivity at 300 °C was about 85 times two measured ones, which traps may lower. Models of films' anneals and transistors' drift that were built on like calculations have missed their tests against measurements."], "members": [{"member": "In:Ga:Zn = 5:0:1, cooled at 30 K/ps", "note": "Over 24 of 28 sites, with a standard error of about 0.06.", "r²SCAN": 0.65, "HSE06": 0.67, "DD-PBE0": 0.68, "HISS": 0.73, "HSE06, relaxed": 0.68}, {"member": "In:Ga:Zn = 4:1:1, cooled at 10 K/ps", "note": "Over 24 of 28 sites, with a standard error of about 0.05.", "r²SCAN": 0.58, "HSE06": 0.6, "DD-PBE0": 0.61, "HISS": 0.68}, {"member": "In:Ga:Zn = 3:2:1, cooled at 10 K/ps", "note": "Over 31 of 32 sites, with a standard error of about 0.05.", "r²SCAN": 0.63, "HSE06": 0.66, "DD-PBE0": 0.67, "HISS": 0.74, "HSE06, relaxed": 0.66}, {"member": "In:Ga:Zn = 2:3:1, cooled at 10 K/ps", "note": "Over 30 of 32 sites, with a standard error of about 0.05.", "r²SCAN": 0.64, "HSE06": 0.66, "DD-PBE0": 0.67, "HISS": 0.71, "HSE06, relaxed": 0.66}, {"member": "In:Ga:Zn = 1:4:1, cooled at 10 K/ps", "note": "Over 30 of 32 sites, with a standard error of about 0.05.", "r²SCAN": 0.64, "HSE06": 0.67, "DD-PBE0": 0.69, "HISS": 0.74, "HSE06, relaxed": 0.67}, {"member": "In:Ga:Zn = 0:5:1, cooled at 10 K/ps", "note": "Over 27 of 32 sites, with a standard error of about 0.04.", "r²SCAN": 0.65, "HSE06": 0.68, "DD-PBE0": 0.71, "HISS": 0.74, "HSE06, relaxed": 0.68}], "agreement": {"margin": 0.09, "all methods": {"on_each_member's_sign": {"agree": 6, "disagree": 0}, "on_each_pair's_order": {"agree": 0, "disagree": 0, "too_close_to_tell": 15}}, "HSE06 against r²SCAN": {"on_each_member's_sign": {"agree": 6, "disagree": 0}, "on_each_pair's_order": {"agree": 0, "disagree": 0, "too_close_to_tell": 15}, "mean_difference": 0.025, "mean_absolute_difference_as_percent_of_the_mean_size": 4.0, "mean_absolute_difference_in_changes_between_members_as_percent_of_their_mean_size": null}, "DD-PBE0 against r²SCAN": {"on_each_member's_sign": {"agree": 6, "disagree": 0}, "on_each_pair's_order": {"agree": 0, "disagree": 0, "too_close_to_tell": 15}, "mean_difference": 0.04, "mean_absolute_difference_as_percent_of_the_mean_size": 6.3, "mean_absolute_difference_in_changes_between_members_as_percent_of_their_mean_size": null}, "HISS against r²SCAN": {"on_each_member's_sign": {"agree": 6, "disagree": 0}, "on_each_pair's_order": {"agree": 0, "disagree": 0, "too_close_to_tell": 15}, "mean_difference": 0.0917, "mean_absolute_difference_as_percent_of_the_mean_size": 14.5, "mean_absolute_difference_in_changes_between_members_as_percent_of_their_mean_size": null}, "HSE06, relaxed against r²SCAN": {"on_each_member's_sign": {"agree": 5, "disagree": 0}, "on_each_pair's_order": {"agree": 0, "disagree": 0, "too_close_to_tell": 10}, "mean_difference": 0.028, "mean_absolute_difference_as_percent_of_the_mean_size": 4.4, "mean_absolute_difference_in_changes_between_members_as_percent_of_their_mean_size": null}}}, {"quantity": "the mean over sites of log10 of the rate per second of the lowest hop found at charge +1 (the proton moves to another O), at 400 °C", "methods_and_checks": ["Plane-wave PAW DFT, in periodic amorphous cells of about 72 metal atoms that a learned potential quenched and r²SCAN relaxed. r²SCAN found the structures, and the hybrids are single points there. DD-PBE0 has 1/ε∞ of exact exchange, and HISS is a double range-separated hybrid. \"HSE06, relaxed\" is no single point, but has each structure converged again in HSE06. At each charge DFT relaxed starting structures about the site, and for a full shell that stayed there a learned potential proposed more. The lowest form at the site was taken, which needn't be the lowest in the cell. Where hops were searched, it then settled, step by step, into any lower minimum that it reaches with its electrons kept, either over less than 0.2 eV or, if that minimum is no hop away, by a way no higher than its lowest hop. Values are for the settled form unless they say otherwise. H was searched throughout one sphere, of radius 3.5 Å about an O, so its forms lie at different places. At +1 it's a hydroxyl. At −1 it was searched as H⁻ on metal, and separately as a hydroxyl beside two electrons that metals trap within 4.2 Å of the H, and a level takes the lower of those in each method unless it says otherwise. That second search mostly began by drawing two metals together as the O between them made way. It had no learned potential, hops or settling, so how fast its form arises is unknown, and charge 0 wasn't started from it. A hop moves an O or H by over 1.5 Å to another site, or changes what an H is bonded to. It keeps any trapped electrons at every minimum and saddle on its way, and in r²SCAN has a barrier back of at least 0.15 eV. Its barrier is r²SCAN's highest saddle over the start, with no zero-point energy or correction for images. Where it has several, those within 0.1 eV of that one were tested too, and some lower ones, as where its prefactor is large. Its rate adds the waiting time over any of them that lengthens the wait by a quarter or more in some method. An untested one may still be the slowest. A rate is along that one way, and counts no time in any minimum but the start. A hop's end may fall further. A single hop may be undone, so these aren't the activation energies of diffusion. A hop is a site's lowest of its sort in r²SCAN, even where the defect would sooner ionise. A site has no value where none of that sort was converged, and may have none where its search suggests a lower one, so those that have one needn't be typical. Nor has it one in a method in which the hop is shallow, with a filled level at its start or a counted saddle over the conduction edge or within 0.3 eV of it. Rates are from harmonic transition-state theory with quantum modes and no thermal expansion, times Skodje and Truhlar's tunnelling factor for a parabolic barrier. A prefactor is one saddle's rate divided by exp(−barrier/kT), so it includes the zero-point energy, which the barrier leaves out. Every method's rate has r²SCAN's prefactor, in which any other mode within 15 cm⁻¹ of zero counts as 15. Two sites of a cell that give the same values, as where they lead to one form, count once. The methods share their sites, so they can agree on a difference that is only the sites' scatter, and the margin is only about one standard error of a difference. Against the RPA at the same structures, 36 barriers of defects with H were on average 12% lower in r²SCAN, and 7 to 8% in HSE06 and DD-PBE0, while HISS's scattered by 12%. For 24 of bare vacancies, the root mean square difference was 5% in HSE06 and DD-PBE0, 10% in r²SCAN and 14% in HISS. Converged again in cells eight times as large, in r²SCAN at the lower cutoff, 61 barriers moved by 0.10 eV (root mean square; 12% of their mean), and most where the defect rearranges the film widely. Nine more had saddles whose filled level lay over r²SCAN's conduction edge or within 0.3 eV of it, and at least four of those ionised. Even with their electrons kept at the defect, the nine fell by 25% on average (17% in HSE06 at those structures), and two by over 75%. We found no measurement of single hops in a film, or of H⁻'s, so only H⁺'s long-range diffusion was tested. For H⁺ in crystalline In₂O₃, HSE06's diffusivity at 450 °C was 6 times the measured one, within our bar of 30 times, but its activation energy was 44% (0.21 eV) too high, which misses our bar of 25%. In amorphous InGaZnO₄, HSE06's diffusivity (a geometric mean of eight cells) was off from four measured ones by a factor of 12 (from the logarithms' root mean square), within the bar of 30, being about 12 times too low at 100 °C and 19 times too high at 400. Its activation energy was 54% (0.44 eV) over the slope through those four, which misses the bar of 25%, and the other methods' were 46 to 68% over. The search was widened after the first comparison, in which HSE06 had a factor of 14 and 61%. The four are from one study, by way of a later paper's figure, of films rich in H whose ratio we took to be 1:1:1, and don't lie on one line: deuterium's slope up to 200 °C is 0.89 eV, and H's from 300 °C is 1.29. In crystalline ZnO, where we set no bar as measured slopes disagree, HSE06's diffusivity at 300 °C was about 85 times two measured ones, which traps may lower. Models of films' anneals and transistors' drift that were built on like calculations have missed their tests against measurements."], "members": [{"member": "In:Ga:Zn = 5:0:1, cooled at 30 K/ps", "note": "Over 24 of 28 sites, with a standard error of about 0.46.", "r²SCAN": 8.7, "HSE06": 8.5, "DD-PBE0": 8.5, "HISS": 8.0, "HSE06, relaxed": 8.5}, {"member": "In:Ga:Zn = 4:1:1, cooled at 10 K/ps", "note": "Over 23 of 28 sites, with a standard error of about 0.34.", "r²SCAN": 9.4, "HSE06": 9.3, "DD-PBE0": 9.2, "HISS": 8.7}, {"member": "In:Ga:Zn = 3:2:1, cooled at 10 K/ps", "note": "Over 31 of 32 sites, with a standard error of about 0.37. At 2 of the 32 sites the hop is too fast for the theory in some method, and the mean takes its formula's rate all the same, up to kT/h.", "r²SCAN": 8.9, "HSE06": 8.6, "DD-PBE0": 8.5, "HISS": 8.0, "HSE06, relaxed": 8.6}, {"member": "In:Ga:Zn = 2:3:1, cooled at 10 K/ps", "note": "Over 30 of 32 sites, with a standard error of about 0.37.", "r²SCAN": 8.8, "HSE06": 8.7, "DD-PBE0": 8.6, "HISS": 8.2, "HSE06, relaxed": 8.6}, {"member": "In:Ga:Zn = 1:4:1, cooled at 10 K/ps", "note": "Over 30 of 32 sites, with a standard error of about 0.38.", "r²SCAN": 8.6, "HSE06": 8.4, "DD-PBE0": 8.3, "HISS": 7.9, "HSE06, relaxed": 8.4}, {"member": "In:Ga:Zn = 0:5:1, cooled at 10 K/ps", "note": "Over 26 of 32 sites, with a standard error of about 0.26.", "r²SCAN": 8.5, "HSE06": 8.3, "DD-PBE0": 8.2, "HISS": 7.9, "HSE06, relaxed": 8.3}], "agreement": {"margin": 0.65, "all methods": {"on_each_member's_sign": {"agree": 6, "disagree": 0}, "on_each_pair's_order": {"agree": 3, "disagree": 0, "too_close_to_tell": 12}}, "HSE06 against r²SCAN": {"on_each_member's_sign": {"agree": 6, "disagree": 0}, "on_each_pair's_order": {"agree": 3, "disagree": 0, "too_close_to_tell": 12}, "mean_difference": -0.183, "mean_absolute_difference_as_percent_of_the_mean_size": 2.1, "mean_absolute_difference_in_changes_between_members_as_percent_of_their_mean_size": null}, "DD-PBE0 against r²SCAN": {"on_each_member's_sign": {"agree": 6, "disagree": 0}, "on_each_pair's_order": {"agree": 3, "disagree": 0, "too_close_to_tell": 12}, "mean_difference": -0.267, "mean_absolute_difference_as_percent_of_the_mean_size": 3.0, "mean_absolute_difference_in_changes_between_members_as_percent_of_their_mean_size": null}, "HISS against r²SCAN": {"on_each_member's_sign": {"agree": 6, "disagree": 0}, "on_each_pair's_order": {"agree": 3, "disagree": 0, "too_close_to_tell": 12}, "mean_difference": -0.7, "mean_absolute_difference_as_percent_of_the_mean_size": 7.9, "mean_absolute_difference_in_changes_between_members_as_percent_of_their_mean_size": null}, "HSE06, relaxed against r²SCAN": {"on_each_member's_sign": {"agree": 5, "disagree": 0}, "on_each_pair's_order": {"agree": 0, "disagree": 0, "too_close_to_tell": 10}, "mean_difference": -0.22, "mean_absolute_difference_as_percent_of_the_mean_size": 2.5, "mean_absolute_difference_in_changes_between_members_as_percent_of_their_mean_size": null}}}, {"quantity": "the mean over sites of the barrier of the lowest hop found at charge −1 (from H on metal to a hydroxyl), in eV", "methods_and_checks": ["Plane-wave PAW DFT, in periodic amorphous cells of about 72 metal atoms that a learned potential quenched and r²SCAN relaxed. r²SCAN found the structures, and the hybrids are single points there. DD-PBE0 has 1/ε∞ of exact exchange, and HISS is a double range-separated hybrid. \"HSE06, relaxed\" is no single point, but has each structure converged again in HSE06. At each charge DFT relaxed starting structures about the site, and for a full shell that stayed there a learned potential proposed more. The lowest form at the site was taken, which needn't be the lowest in the cell. Where hops were searched, it then settled, step by step, into any lower minimum that it reaches with its electrons kept, either over less than 0.2 eV or, if that minimum is no hop away, by a way no higher than its lowest hop. Values are for the settled form unless they say otherwise. H was searched throughout one sphere, of radius 3.5 Å about an O, so its forms lie at different places. At +1 it's a hydroxyl. At −1 it was searched as H⁻ on metal, and separately as a hydroxyl beside two electrons that metals trap within 4.2 Å of the H, and a level takes the lower of those in each method unless it says otherwise. That second search mostly began by drawing two metals together as the O between them made way. It had no learned potential, hops or settling, so how fast its form arises is unknown, and charge 0 wasn't started from it. A hop moves an O or H by over 1.5 Å to another site, or changes what an H is bonded to. It keeps any trapped electrons at every minimum and saddle on its way, and in r²SCAN has a barrier back of at least 0.15 eV. Its barrier is r²SCAN's highest saddle over the start, with no zero-point energy or correction for images. Where it has several, those within 0.1 eV of that one were tested too, and some lower ones, as where its prefactor is large. Its rate adds the waiting time over any of them that lengthens the wait by a quarter or more in some method. An untested one may still be the slowest. A rate is along that one way, and counts no time in any minimum but the start. A hop's end may fall further. A single hop may be undone, so these aren't the activation energies of diffusion. A hop is a site's lowest of its sort in r²SCAN, even where the defect would sooner ionise. A site has no value where none of that sort was converged, and may have none where its search suggests a lower one, so those that have one needn't be typical. Nor has it one in a method in which the hop is shallow, with a filled level at its start or a counted saddle over the conduction edge or within 0.3 eV of it. Two sites of a cell that give the same values, as where they lead to one form, count once. The methods share their sites, so they can agree on a difference that is only the sites' scatter, and the margin is only about one standard error of a difference. Against the RPA at the same structures, 36 barriers of defects with H were on average 12% lower in r²SCAN, and 7 to 8% in HSE06 and DD-PBE0, while HISS's scattered by 12%. For 24 of bare vacancies, the root mean square difference was 5% in HSE06 and DD-PBE0, 10% in r²SCAN and 14% in HISS. Converged again in cells eight times as large, in r²SCAN at the lower cutoff, 61 barriers moved by 0.10 eV (root mean square; 12% of their mean), and most where the defect rearranges the film widely. Nine more had saddles whose filled level lay over r²SCAN's conduction edge or within 0.3 eV of it, and at least four of those ionised. Even with their electrons kept at the defect, the nine fell by 25% on average (17% in HSE06 at those structures), and two by over 75%. We found no measurement of single hops in a film, or of H⁻'s, so only H⁺'s long-range diffusion was tested. For H⁺ in crystalline In₂O₃, HSE06's diffusivity at 450 °C was 6 times the measured one, within our bar of 30 times, but its activation energy was 44% (0.21 eV) too high, which misses our bar of 25%. In amorphous InGaZnO₄, HSE06's diffusivity (a geometric mean of eight cells) was off from four measured ones by a factor of 12 (from the logarithms' root mean square), within the bar of 30, being about 12 times too low at 100 °C and 19 times too high at 400. Its activation energy was 54% (0.44 eV) over the slope through those four, which misses the bar of 25%, and the other methods' were 46 to 68% over. The search was widened after the first comparison, in which HSE06 had a factor of 14 and 61%. The four are from one study, by way of a later paper's figure, of films rich in H whose ratio we took to be 1:1:1, and don't lie on one line: deuterium's slope up to 200 °C is 0.89 eV, and H's from 300 °C is 1.29. In crystalline ZnO, where we set no bar as measured slopes disagree, HSE06's diffusivity at 300 °C was about 85 times two measured ones, which traps may lower. Models of films' anneals and transistors' drift that were built on like calculations have missed their tests against measurements."], "members": [{"member": "In:Ga:Zn = 4:1:1, cooled at 10 K/ps", "note": "Over 5 of 28 sites, with a standard error of about 0.24. In r²SCAN the defect would probably ionise first at 3 of them, and the hop is shallow at 5 of them, where a larger cell would probably lower its barrier.", "HSE06": 1.23, "DD-PBE0": 1.24, "HISS": 1.38, "HSE06, relaxed": 1.22}, {"member": "In:Ga:Zn = 3:2:1, cooled at 10 K/ps", "note": "Over 13 of 32 sites, with a standard error of about 0.09. In r²SCAN the defect would probably ionise first at 3 of them, and the hop is shallow at 7 of them, where a larger cell would probably lower its barrier.", "HSE06": 0.95, "DD-PBE0": 0.98, "HISS": 1.16, "HSE06, relaxed": 0.95}, {"member": "In:Ga:Zn = 2:3:1, cooled at 10 K/ps", "note": "Over 12 of 32 sites, with a standard error of about 0.11. In r²SCAN the defect would probably ionise first at 1 of them, and the hop is shallow at 4 of them, where a larger cell would probably lower its barrier.", "HSE06": 1.18, "DD-PBE0": 1.23, "HISS": 1.39, "HSE06, relaxed": 1.18}, {"member": "In:Ga:Zn = 1:4:1, cooled at 10 K/ps", "note": "Over 21 of 32 sites, with a standard error of about 0.09. In r²SCAN the defect would probably ionise first at 4 of them, and the hop is shallow at 10 of them, where a larger cell would probably lower its barrier.", "HSE06": 1.28, "DD-PBE0": 1.34, "HISS": 1.48, "HSE06, relaxed": 1.27}, {"member": "In:Ga:Zn = 0:5:1, cooled at 10 K/ps", "note": "Over 20 of 32 sites, with a standard error of about 0.08.", "r²SCAN": 1.26, "HSE06": 1.31, "DD-PBE0": 1.38, "HISS": 1.5, "HSE06, relaxed": 1.31}], "agreement": {"margin": 0.34, "all methods": {"on_each_member's_sign": {"agree": 5, "disagree": 0}, "on_each_pair's_order": {"agree": 0, "disagree": 0, "too_close_to_tell": 10}}, "DD-PBE0 against HSE06": {"on_each_member's_sign": {"agree": 5, "disagree": 0}, "on_each_pair's_order": {"agree": 1, "disagree": 0, "too_close_to_tell": 9}, "mean_difference": 0.044, "mean_absolute_difference_as_percent_of_the_mean_size": 3.7, "mean_absolute_difference_in_changes_between_members_as_percent_of_their_mean_size": null}, "HISS against HSE06": {"on_each_member's_sign": {"agree": 5, "disagree": 0}, "on_each_pair's_order": {"agree": 0, "disagree": 0, "too_close_to_tell": 10}, "mean_difference": 0.192, "mean_absolute_difference_as_percent_of_the_mean_size": 16.1, "mean_absolute_difference_in_changes_between_members_as_percent_of_their_mean_size": null}, "HSE06, relaxed against HSE06": {"on_each_member's_sign": {"agree": 5, "disagree": 0}, "on_each_pair's_order": {"agree": 1, "disagree": 0, "too_close_to_tell": 9}, "mean_difference": -0.004, "mean_absolute_difference_as_percent_of_the_mean_size": 0.3, "mean_absolute_difference_in_changes_between_members_as_percent_of_their_mean_size": null}}}, {"quantity": "the mean over sites of log10 of the rate per second of the lowest hop found at charge −1 (from H on metal to a hydroxyl), at 400 °C", "methods_and_checks": ["Plane-wave PAW DFT, in periodic amorphous cells of about 72 metal atoms that a learned potential quenched and r²SCAN relaxed. r²SCAN found the structures, and the hybrids are single points there. DD-PBE0 has 1/ε∞ of exact exchange, and HISS is a double range-separated hybrid. \"HSE06, relaxed\" is no single point, but has each structure converged again in HSE06. At each charge DFT relaxed starting structures about the site, and for a full shell that stayed there a learned potential proposed more. The lowest form at the site was taken, which needn't be the lowest in the cell. Where hops were searched, it then settled, step by step, into any lower minimum that it reaches with its electrons kept, either over less than 0.2 eV or, if that minimum is no hop away, by a way no higher than its lowest hop. Values are for the settled form unless they say otherwise. H was searched throughout one sphere, of radius 3.5 Å about an O, so its forms lie at different places. At +1 it's a hydroxyl. At −1 it was searched as H⁻ on metal, and separately as a hydroxyl beside two electrons that metals trap within 4.2 Å of the H, and a level takes the lower of those in each method unless it says otherwise. That second search mostly began by drawing two metals together as the O between them made way. It had no learned potential, hops or settling, so how fast its form arises is unknown, and charge 0 wasn't started from it. A hop moves an O or H by over 1.5 Å to another site, or changes what an H is bonded to. It keeps any trapped electrons at every minimum and saddle on its way, and in r²SCAN has a barrier back of at least 0.15 eV. Its barrier is r²SCAN's highest saddle over the start, with no zero-point energy or correction for images. Where it has several, those within 0.1 eV of that one were tested too, and some lower ones, as where its prefactor is large. Its rate adds the waiting time over any of them that lengthens the wait by a quarter or more in some method. An untested one may still be the slowest. A rate is along that one way, and counts no time in any minimum but the start. A hop's end may fall further. A single hop may be undone, so these aren't the activation energies of diffusion. A hop is a site's lowest of its sort in r²SCAN, even where the defect would sooner ionise. A site has no value where none of that sort was converged, and may have none where its search suggests a lower one, so those that have one needn't be typical. Nor has it one in a method in which the hop is shallow, with a filled level at its start or a counted saddle over the conduction edge or within 0.3 eV of it. Rates are from harmonic transition-state theory with quantum modes and no thermal expansion, times Skodje and Truhlar's tunnelling factor for a parabolic barrier. A prefactor is one saddle's rate divided by exp(−barrier/kT), so it includes the zero-point energy, which the barrier leaves out. Every method's rate has r²SCAN's prefactor, in which any other mode within 15 cm⁻¹ of zero counts as 15. Two sites of a cell that give the same values, as where they lead to one form, count once. The methods share their sites, so they can agree on a difference that is only the sites' scatter, and the margin is only about one standard error of a difference. Against the RPA at the same structures, 36 barriers of defects with H were on average 12% lower in r²SCAN, and 7 to 8% in HSE06 and DD-PBE0, while HISS's scattered by 12%. For 24 of bare vacancies, the root mean square difference was 5% in HSE06 and DD-PBE0, 10% in r²SCAN and 14% in HISS. Converged again in cells eight times as large, in r²SCAN at the lower cutoff, 61 barriers moved by 0.10 eV (root mean square; 12% of their mean), and most where the defect rearranges the film widely. Nine more had saddles whose filled level lay over r²SCAN's conduction edge or within 0.3 eV of it, and at least four of those ionised. Even with their electrons kept at the defect, the nine fell by 25% on average (17% in HSE06 at those structures), and two by over 75%. We found no measurement of single hops in a film, or of H⁻'s, so only H⁺'s long-range diffusion was tested. For H⁺ in crystalline In₂O₃, HSE06's diffusivity at 450 °C was 6 times the measured one, within our bar of 30 times, but its activation energy was 44% (0.21 eV) too high, which misses our bar of 25%. In amorphous InGaZnO₄, HSE06's diffusivity (a geometric mean of eight cells) was off from four measured ones by a factor of 12 (from the logarithms' root mean square), within the bar of 30, being about 12 times too low at 100 °C and 19 times too high at 400. Its activation energy was 54% (0.44 eV) over the slope through those four, which misses the bar of 25%, and the other methods' were 46 to 68% over. The search was widened after the first comparison, in which HSE06 had a factor of 14 and 61%. The four are from one study, by way of a later paper's figure, of films rich in H whose ratio we took to be 1:1:1, and don't lie on one line: deuterium's slope up to 200 °C is 0.89 eV, and H's from 300 °C is 1.29. In crystalline ZnO, where we set no bar as measured slopes disagree, HSE06's diffusivity at 300 °C was about 85 times two measured ones, which traps may lower. Models of films' anneals and transistors' drift that were built on like calculations have missed their tests against measurements."], "members": [{"member": "In:Ga:Zn = 4:1:1, cooled at 10 K/ps", "note": "Over 5 of 28 sites, with a standard error of about 1.68. In r²SCAN the defect would probably ionise first at 3 of them, and the hop is shallow at 5 of them, where a larger cell would probably lower its barrier.", "HSE06": 4.9, "DD-PBE0": 4.8, "HISS": 3.8, "HSE06, relaxed": 4.9}, {"member": "In:Ga:Zn = 3:2:1, cooled at 10 K/ps", "note": "Over 13 of 32 sites, with a standard error of about 0.60. In r²SCAN the defect would probably ionise first at 3 of them, and the hop is shallow at 7 of them, where a larger cell would probably lower its barrier.", "HSE06": 6.7, "DD-PBE0": 6.5, "HISS": 5.1, "HSE06, relaxed": 6.7}, {"member": "In:Ga:Zn = 2:3:1, cooled at 10 K/ps", "note": "Over 12 of 32 sites, with a standard error of about 0.70. In r²SCAN the defect would probably ionise first at 1 of them, and the hop is shallow at 4 of them, where a larger cell would probably lower its barrier.", "HSE06": 5.2, "DD-PBE0": 4.9, "HISS": 3.7, "HSE06, relaxed": 5.2}, {"member": "In:Ga:Zn = 1:4:1, cooled at 10 K/ps", "note": "Over 21 of 32 sites, with a standard error of about 0.65. In r²SCAN the defect would probably ionise first at 4 of them, and the hop is shallow at 10 of them, where a larger cell would probably lower its barrier.", "HSE06": 4.6, "DD-PBE0": 4.1, "HISS": 3.0, "HSE06, relaxed": 4.6}, {"member": "In:Ga:Zn = 0:5:1, cooled at 10 K/ps", "note": "Over 20 of 32 sites, with a standard error of about 0.56.", "r²SCAN": 4.6, "HSE06": 4.2, "DD-PBE0": 3.7, "HISS": 2.8, "HSE06, relaxed": 4.2}], "agreement": {"margin": 2.37, "all methods": {"on_each_member's_sign": {"agree": 5, "disagree": 0}, "on_each_pair's_order": {"agree": 0, "disagree": 0, "too_close_to_tell": 10}}, "DD-PBE0 against HSE06": {"on_each_member's_sign": {"agree": 5, "disagree": 0}, "on_each_pair's_order": {"agree": 1, "disagree": 0, "too_close_to_tell": 9}, "mean_difference": -0.32, "mean_absolute_difference_as_percent_of_the_mean_size": 6.3, "mean_absolute_difference_in_changes_between_members_as_percent_of_their_mean_size": null}, "HISS against HSE06": {"on_each_member's_sign": {"agree": 5, "disagree": 0}, "on_each_pair's_order": {"agree": 0, "disagree": 0, "too_close_to_tell": 10}, "mean_difference": -1.44, "mean_absolute_difference_as_percent_of_the_mean_size": 28.1, "mean_absolute_difference_in_changes_between_members_as_percent_of_their_mean_size": null}, "HSE06, relaxed against HSE06": {"on_each_member's_sign": {"agree": 5, "disagree": 0}, "on_each_pair's_order": {"agree": 1, "disagree": 0, "too_close_to_tell": 9}, "mean_difference": 0.0, "mean_absolute_difference_as_percent_of_the_mean_size": 0.0, "mean_absolute_difference_in_changes_between_members_as_percent_of_their_mean_size": null}}}]}